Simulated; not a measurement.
{"series": "A free film of polar orthorhombic (Pca2₁) Hf0.5Zr0.5O2 with (101) faces, 8 layers of cations thick, at its crystal's own lattice, with both faces ended alike", "what_changes": "the ending", "about": "These values are gathered from the members' own records, and the series may have further members that aren't given here. A pair of members is compared in the methods that have both. The methods disagree on it if two put it in opposite orders, each by more than any stated margin, and it's otherwise too close to tell if one is within that margin. Signs are counted likewise. A percentage is null where the mean size is within the margin. Agreement between methods doesn't show that they're right.", "quantities": [{"quantity": "the film's gap, in eV", "methods_and_checks": [{"for": ["bare"], "about": "Single points, in VASP unless another code is named, on r²SCAN+rVV10 structures that the learned potential PET-MAD searched, at 0 K with static nuclei. One-shot HSE06 is HSE06's energy and levels on r²SCAN+rVV10's orbitals, without self-consistency. The crystals' ionisation energies in HSE06, one-shot or self-consistent, against 9 from photoemission on oxides and GaN: 7% off on average (our mark is 10%), and 3 are too large in size; the changes between them are 71% off (mark 50%), and 24 of 27 go the right way. This missed our marks. A search with twice the effort, from another seed, found a lower form, by over 0.02 J/m², in 0 of 40 bare films that keep their phase. The largest gain was 0.00 J/m², or 0% of their mean surface energy. The records give the forms so found, but a film with no such start may have missed as much. One-shot gaps are wider than self-consistent ones by 10% in TiO2, 32% in CeO2, and within 5% of them in our other compounds that had both."}, {"for": ["1 × (H2O taken up) on each face", "2 × (H2O taken up) on each face", "3 × (H2O taken up) on each face", "4 × (H2O taken up) on each face", "5 × (H2O taken up) on each face", "1 × (HF taken up) on each face", "3 × (HF taken up) on each face", "1 × (HCl taken up) on each face", "3 × (HCl taken up) on each face", "1 × (NH3 taken up) on each face", "3 × (NH3 taken up) on each face", "1 × (O replaced by NH) on each face", "3 × (O replaced by NH) on each face"], "about": "Single points, in VASP unless another code is named, on r²SCAN+rVV10 structures that the learned potential PET-MAD searched, at 0 K with static nuclei. One-shot HSE06 is HSE06's energy and levels on r²SCAN+rVV10's orbitals, without self-consistency. The crystals' ionisation energies in HSE06, one-shot or self-consistent, against 9 from photoemission on oxides and GaN: 7% off on average (our mark is 10%), and 3 are too large in size; the changes between them are 71% off (mark 50%), and 24 of 27 go the right way. This missed our marks. A search with twice the effort, from another seed, found a lower form, by over 0.02 J/m², in 3 of 34 films with an ending or moved ions that keep their phase. The largest gain was 0.09 J/m², or 8% of their mean surface energy. The records give the forms so found, but a film with no such start may have missed as much. With hydrogen on the faces, the levels depend on which of several nearly tied arrangements is lowest. In 33 of our first 94 watered films with several forms, those within 0.1 eV of each other differed by over 0.5 eV in the vacuum's step, and by up to 1.9 eV, or 30% of an ionisation energy. One-shot gaps are wider than self-consistent ones by 10% in TiO2, 32% in CeO2, and within 5% of them in our other compounds that had both."}, {"for": ["1 × (O replaced by 2 F) on each face", "2 × (O replaced by 2 F) on each face", "3 × (O replaced by 2 F) on each face", "1 × (O replaced by 2 Cl) on each face", "1 × (3 O replaced by 2 N) on each face", "1 × (O added as a peroxide) on each face", "3 × (O added as a peroxide) on each face"], "about": "Single points, in VASP unless another code is named, on r²SCAN+rVV10 structures that the learned potential PET-MAD searched, at 0 K with static nuclei. One-shot HSE06 is HSE06's energy and levels on r²SCAN+rVV10's orbitals, without self-consistency. The crystals' ionisation energies in HSE06, one-shot or self-consistent, against 9 from photoemission on oxides and GaN: 7% off on average (our mark is 10%), and 3 are too large in size; the changes between them are 71% off (mark 50%), and 24 of 27 go the right way. This missed our marks. A search with twice the effort, from another seed, found a lower form, by over 0.02 J/m², in 3 of 34 films with an ending or moved ions that keep their phase. The largest gain was 0.09 J/m², or 8% of their mean surface energy. The records give the forms so found, but a film with no such start may have missed as much. One-shot gaps are wider than self-consistent ones by 10% in TiO2, 32% in CeO2, and within 5% of them in our other compounds that had both."}], "members": [{"member": "bare", "note": "A film that we count as having left this phase is 0.21 J/m² lower in r²SCAN+rVV10. Its faces have over 11 μC/cm² of uncancelled charge. Any faces with which it leaves its phase are passed over, so its faces needn't be those that it has at other thicknesses.", "r²SCAN+rVV10": 2.74, "one-shot HSE06": 3.89, "HSE06": 3.61}, {"member": "1 × (H2O taken up) on each face", "note": "A film that we count as having left this phase is 0.08 J/m² lower in r²SCAN+rVV10. Its faces have over 11 μC/cm² of uncancelled charge. The bare film that its change counts from is only metastable, 0.21 J/m² over one that has left the phase, in r²SCAN+rVV10.", "r²SCAN+rVV10": 3.35, "one-shot HSE06": 4.6}, {"member": "2 × (H2O taken up) on each face", "note": "A film that we count as having left this phase is 0.34 J/m² lower in r²SCAN+rVV10. Its faces have over 11 μC/cm² of uncancelled charge. Any faces with which it leaves its phase are passed over, so its faces needn't be those that it has at other thicknesses. The bare film that its change counts from is only metastable, 0.21 J/m² over one that has left the phase, in r²SCAN+rVV10.", "r²SCAN+rVV10": 3.3, "one-shot HSE06": 4.46}, {"member": "3 × (H2O taken up) on each face", "note": "A film that we count as having left this phase is 0.30 J/m² lower in r²SCAN+rVV10. Its faces have over 11 μC/cm² of uncancelled charge. Any faces with which it leaves its phase are passed over, so its faces needn't be those that it has at other thicknesses. The bare film that its change counts from is only metastable, 0.21 J/m² over one that has left the phase, in r²SCAN+rVV10. Some of its molecules are on no cation, and its levels depend on how those are turned, so they aren't compared."}, {"member": "4 × (H2O taken up) on each face", "note": "A film that we count as having left this phase is 0.30 J/m² lower in r²SCAN+rVV10. Its faces have over 11 μC/cm² of uncancelled charge. The first empty level of the film lies so near the vacuum's that it may be a state of the vacuum. Any faces with which it leaves its phase are passed over, so its faces needn't be those that it has at other thicknesses. The bare film that its change counts from is only metastable, 0.21 J/m² over one that has left the phase, in r²SCAN+rVV10. Some of its molecules are on no cation, and its levels depend on how those are turned, so they aren't compared."}, {"member": "5 × (H2O taken up) on each face", "note": "Its faces have over 11 μC/cm² of uncancelled charge. The bare film that its change counts from is only metastable, 0.21 J/m² over one that has left the phase, in r²SCAN+rVV10. Some of its molecules are on no cation, and its levels depend on how those are turned, so they aren't compared."}, {"member": "1 × (HF taken up) on each face", "note": "A film that we count as having left this phase is 0.11 J/m² lower in r²SCAN+rVV10. Its faces have over 11 μC/cm² of uncancelled charge. Any faces with which it leaves its phase are passed over, so its faces needn't be those that it has at other thicknesses. The bare film that its change counts from is only metastable, 0.21 J/m² over one that has left the phase, in r²SCAN+rVV10.", "r²SCAN+rVV10": 3.35, "one-shot HSE06": 4.61, "HSE06": 4.42}, {"member": "3 × (HF taken up) on each face", "note": "A film that we count as having left this phase is 0.34 J/m² lower in r²SCAN+rVV10. Its faces have over 11 μC/cm² of uncancelled charge. Any faces with which it leaves its phase are passed over, so its faces needn't be those that it has at other thicknesses. It lies on another cut of the crystal than the one that breaks the fewest bonds, on which it ended higher or left its phase. Its cut leaves part of a rumpled layer on each face, so each of its layers here joins parts of two. Like films may lie on either cut, and a difference between them can be mainly due to that. The bare film that its change counts from lies on another cut of the crystal, so that change includes rearranging the film from one cut to the other. The bare film that its change counts from is only metastable, 0.21 J/m² over one that has left the phase, in r²SCAN+rVV10.", "r²SCAN+rVV10": 3.22, "one-shot HSE06": 4.49}, {"member": "1 × (HCl taken up) on each face", "note": "A film that we count as having left this phase is 0.13 J/m² lower in r²SCAN+rVV10. Its faces have over 11 μC/cm² of uncancelled charge. Any faces with which it leaves its phase are passed over, so its faces needn't be those that it has at other thicknesses. The bare film that its change counts from is only metastable, 0.21 J/m² over one that has left the phase, in r²SCAN+rVV10.", "r²SCAN+rVV10": 3.24, "one-shot HSE06": 4.47}, {"member": "3 × (HCl taken up) on each face", "note": "A film that we count as having left this phase is 0.17 J/m² lower in r²SCAN+rVV10. Its faces have over 11 μC/cm² of uncancelled charge. Any faces with which it leaves its phase are passed over, so its faces needn't be those that it has at other thicknesses. It lies on another cut of the crystal than the one that breaks the fewest bonds, on which it ended higher or left its phase. Its cut leaves part of a rumpled layer on each face, so each of its layers here joins parts of two. Like films may lie on either cut, and a difference between them can be mainly due to that. The bare film that its change counts from lies on another cut of the crystal, so that change includes rearranging the film from one cut to the other. The bare film that its change counts from is only metastable, 0.21 J/m² over one that has left the phase, in r²SCAN+rVV10.", "r²SCAN+rVV10": 2.89, "one-shot HSE06": 4.03}, {"member": "1 × (NH3 taken up) on each face", "note": "A film that we count as having left this phase is 0.09 J/m² lower in r²SCAN+rVV10. Its faces have over 11 μC/cm² of uncancelled charge. The bare film that its change counts from is only metastable, 0.21 J/m² over one that has left the phase, in r²SCAN+rVV10.", "r²SCAN+rVV10": 2.56, "one-shot HSE06": 3.65}, {"member": "3 × (NH3 taken up) on each face", "note": "A film that we count as having left this phase is 0.15 J/m² lower in r²SCAN+rVV10. Its faces have over 11 μC/cm² of uncancelled charge. Any faces with which it leaves its phase are passed over, so its faces needn't be those that it has at other thicknesses. The bare film that its change counts from is only metastable, 0.21 J/m² over one that has left the phase, in r²SCAN+rVV10. Some of its molecules are on no cation, and its levels depend on how those are turned, so they aren't compared."}, {"member": "1 × (O replaced by 2 F) on each face", "note": "A film that we count as having left this phase is 0.17 J/m² lower in r²SCAN+rVV10. Its faces have over 11 μC/cm² of uncancelled charge. Any faces with which it leaves its phase are passed over, so its faces needn't be those that it has at other thicknesses. The bare film that its change counts from is only metastable, 0.21 J/m² over one that has left the phase, in r²SCAN+rVV10.", "r²SCAN+rVV10": 3.29, "one-shot HSE06": 4.54, "HSE06": 4.36}, {"member": "2 × (O replaced by 2 F) on each face", "note": "A film that we count as having left this phase is 0.17 J/m² lower in r²SCAN+rVV10. Its faces have over 11 μC/cm² of uncancelled charge. Any faces with which it leaves its phase are passed over, so its faces needn't be those that it has at other thicknesses. The bare film that its change counts from is only metastable, 0.21 J/m² over one that has left the phase, in r²SCAN+rVV10.", "r²SCAN+rVV10": 4.08, "one-shot HSE06": 5.33}, {"member": "3 × (O replaced by 2 F) on each face", "note": "A film that we count as having left this phase is 0.04 J/m² lower in r²SCAN+rVV10. Its faces have over 11 μC/cm² of uncancelled charge. It lies on another cut of the crystal than the one that breaks the fewest bonds, on which it ended higher or left its phase. Its cut leaves part of a rumpled layer on each face, so each of its layers here joins parts of two. Like films may lie on either cut, and a difference between them can be mainly due to that. The bare film that its change counts from lies on another cut of the crystal, so that change includes rearranging the film from one cut to the other. The bare film that its change counts from is only metastable, 0.21 J/m² over one that has left the phase, in r²SCAN+rVV10.", "r²SCAN+rVV10": 3.27, "one-shot HSE06": 4.54}, {"member": "1 × (O replaced by 2 Cl) on each face", "note": "A film that we count as having left this phase is 0.20 J/m² lower in r²SCAN+rVV10. Its faces have over 11 μC/cm² of uncancelled charge. Any faces with which it leaves its phase are passed over, so its faces needn't be those that it has at other thicknesses. The bare film that its change counts from is only metastable, 0.21 J/m² over one that has left the phase, in r²SCAN+rVV10.", "r²SCAN+rVV10": 2.8, "one-shot HSE06": 3.92}, {"member": "1 × (O replaced by NH) on each face", "note": "A film that we count as having left this phase is 0.14 J/m² lower in r²SCAN+rVV10. Its faces have over 11 μC/cm² of uncancelled charge. Any faces with which it leaves its phase are passed over, so its faces needn't be those that it has at other thicknesses. The bare film that its change counts from is only metastable, 0.21 J/m² over one that has left the phase, in r²SCAN+rVV10.", "r²SCAN+rVV10": 2.94, "one-shot HSE06": 4.04, "HSE06": 3.86}, {"member": "3 × (O replaced by NH) on each face", "note": "A film that we count as having left this phase is 0.14 J/m² lower in r²SCAN+rVV10. Its faces have over 11 μC/cm² of uncancelled charge. Any faces with which it leaves its phase are passed over, so its faces needn't be those that it has at other thicknesses. The bare film that its change counts from is only metastable, 0.21 J/m² over one that has left the phase, in r²SCAN+rVV10.", "r²SCAN+rVV10": 2.53, "one-shot HSE06": 3.62, "HSE06": 3.32}, {"member": "1 × (3 O replaced by 2 N) on each face", "note": "It has left its phase, as it was cut. The bare film that its change counts from is only metastable, 0.21 J/m² over one that has left the phase, in r²SCAN+rVV10.", "r²SCAN+rVV10": 3.83, "one-shot HSE06": 4.8, "HSE06": 4.68}, {"member": "1 × (O added as a peroxide) on each face", "note": "A film that we count as having left this phase is 0.05 J/m² lower in r²SCAN+rVV10. Its faces have over 11 μC/cm² of uncancelled charge. It may be partway to the tetragonal (P4₂/nmc) phase, whose crystal, turned and evenly strained, fits its middle better than its own does: the atoms are a root-mean-square 0.27 Å off, against 0.31. The bare film that its change counts from is only metastable, 0.21 J/m² over one that has left the phase, in r²SCAN+rVV10.", "r²SCAN+rVV10": 2.38, "one-shot HSE06": 3.74, "HSE06": 3.51}, {"member": "3 × (O added as a peroxide) on each face", "note": "Its faces have over 11 μC/cm² of uncancelled charge. The bare film that its change counts from is only metastable, 0.21 J/m² over one that has left the phase, in r²SCAN+rVV10.", "r²SCAN+rVV10": 1.94, "one-shot HSE06": 3.37}], "agreement": {"margin": 0.05, "all methods": {"on_each_member's_sign": {"agree": 17, "disagree": 0}, "on_each_pair's_order": {"agree": 118, "disagree": 2, "too_close_to_tell": 16}}, "one-shot HSE06 against r²SCAN+rVV10": {"on_each_member's_sign": {"agree": 17, "disagree": 0}, "on_each_pair's_order": {"agree": 118, "disagree": 2, "too_close_to_tell": 16}, "mean_difference": 1.2, "mean_absolute_difference_as_percent_of_the_mean_size": 39.4, "mean_absolute_difference_in_changes_between_members_as_percent_of_their_mean_size": 21.2}, "HSE06 against r²SCAN+rVV10": {"on_each_member's_sign": {"agree": 7, "disagree": 0}, "on_each_pair's_order": {"agree": 20, "disagree": 1}, "mean_difference": 0.957, "mean_absolute_difference_as_percent_of_the_mean_size": 31.8, "mean_absolute_difference_in_changes_between_members_as_percent_of_their_mean_size": 25.4}}}, {"quantity": "the vacuum's level beside the polarisation's negative face, over that beside its positive one, in eV", "methods_and_checks": [{"for": ["bare"], "about": "Single points, in VASP unless another code is named, on r²SCAN+rVV10 structures that the learned potential PET-MAD searched, at 0 K with static nuclei. One-shot HSE06 is HSE06's energy and levels on r²SCAN+rVV10's orbitals, without self-consistency. It hasn't been checked against measurements. A search with twice the effort, from another seed, found a lower form, by over 0.02 J/m², in 0 of 40 bare films that keep their phase. The largest gain was 0.00 J/m², or 0% of their mean surface energy. The records give the forms so found, but a film with no such start may have missed as much."}, {"for": ["1 × (H2O taken up) on each face", "2 × (H2O taken up) on each face", "1 × (HF taken up) on each face", "3 × (HF taken up) on each face", "1 × (HCl taken up) on each face", "3 × (HCl taken up) on each face", "1 × (NH3 taken up) on each face", "1 × (O replaced by NH) on each face", "3 × (O replaced by NH) on each face"], "about": "Single points, in VASP unless another code is named, on r²SCAN+rVV10 structures that the learned potential PET-MAD searched, at 0 K with static nuclei. One-shot HSE06 is HSE06's energy and levels on r²SCAN+rVV10's orbitals, without self-consistency. It hasn't been checked against measurements. A search with twice the effort, from another seed, found a lower form, by over 0.02 J/m², in 3 of 34 films with an ending or moved ions that keep their phase. The largest gain was 0.09 J/m², or 8% of their mean surface energy. The records give the forms so found, but a film with no such start may have missed as much. With hydrogen on the faces, the levels depend on which of several nearly tied arrangements is lowest. In 33 of our first 94 watered films with several forms, those within 0.1 eV of each other differed by over 0.5 eV in the vacuum's step, and by up to 1.9 eV, or 30% of an ionisation energy."}, {"for": ["1 × (O replaced by 2 F) on each face", "2 × (O replaced by 2 F) on each face", "3 × (O replaced by 2 F) on each face", "1 × (O replaced by 2 Cl) on each face", "1 × (3 O replaced by 2 N) on each face", "1 × (O added as a peroxide) on each face", "3 × (O added as a peroxide) on each face"], "about": "Single points, in VASP unless another code is named, on r²SCAN+rVV10 structures that the learned potential PET-MAD searched, at 0 K with static nuclei. One-shot HSE06 is HSE06's energy and levels on r²SCAN+rVV10's orbitals, without self-consistency. It hasn't been checked against measurements. A search with twice the effort, from another seed, found a lower form, by over 0.02 J/m², in 3 of 34 films with an ending or moved ions that keep their phase. The largest gain was 0.09 J/m², or 8% of their mean surface energy. The records give the forms so found, but a film with no such start may have missed as much."}], "members": [{"member": "bare", "note": "A film that we count as having left this phase is 0.21 J/m² lower in r²SCAN+rVV10. Its faces have over 11 μC/cm² of uncancelled charge. Any faces with which it leaves its phase are passed over, so its faces needn't be those that it has at other thicknesses.", "r²SCAN+rVV10": 2.12, "r²SCAN": 2.13, "PBEsol": 1.96, "LDA": 1.95}, {"member": "1 × (H2O taken up) on each face", "note": "A film that we count as having left this phase is 0.08 J/m² lower in r²SCAN+rVV10. Its faces have over 11 μC/cm² of uncancelled charge. The bare film that its change counts from is only metastable, 0.21 J/m² over one that has left the phase, in r²SCAN+rVV10.", "r²SCAN+rVV10": 1.9, "r²SCAN": 1.91, "PBEsol": 1.71, "LDA": 1.69}, {"member": "2 × (H2O taken up) on each face", "note": "A film that we count as having left this phase is 0.34 J/m² lower in r²SCAN+rVV10. Its faces have over 11 μC/cm² of uncancelled charge. Any faces with which it leaves its phase are passed over, so its faces needn't be those that it has at other thicknesses. The bare film that its change counts from is only metastable, 0.21 J/m² over one that has left the phase, in r²SCAN+rVV10.", "r²SCAN+rVV10": 2.2, "r²SCAN": 2.2, "PBEsol": 2.02, "LDA": 2.04}, {"member": "1 × (HF taken up) on each face", "note": "A film that we count as having left this phase is 0.11 J/m² lower in r²SCAN+rVV10. Its faces have over 11 μC/cm² of uncancelled charge. Any faces with which it leaves its phase are passed over, so its faces needn't be those that it has at other thicknesses. The bare film that its change counts from is only metastable, 0.21 J/m² over one that has left the phase, in r²SCAN+rVV10.", "r²SCAN+rVV10": 2.21, "r²SCAN": 2.22, "PBEsol": 2.02, "LDA": 2.01}, {"member": "3 × (HF taken up) on each face", "note": "A film that we count as having left this phase is 0.34 J/m² lower in r²SCAN+rVV10. Its faces have over 11 μC/cm² of uncancelled charge. Any faces with which it leaves its phase are passed over, so its faces needn't be those that it has at other thicknesses. It lies on another cut of the crystal than the one that breaks the fewest bonds, on which it ended higher or left its phase. Its cut leaves part of a rumpled layer on each face, so each of its layers here joins parts of two. Like films may lie on either cut, and a difference between them can be mainly due to that. The bare film that its change counts from lies on another cut of the crystal, so that change includes rearranging the film from one cut to the other. The bare film that its change counts from is only metastable, 0.21 J/m² over one that has left the phase, in r²SCAN+rVV10.", "r²SCAN+rVV10": 2.42, "r²SCAN": 2.42, "PBEsol": 2.21, "LDA": 2.21}, {"member": "1 × (HCl taken up) on each face", "note": "A film that we count as having left this phase is 0.13 J/m² lower in r²SCAN+rVV10. Its faces have over 11 μC/cm² of uncancelled charge. Any faces with which it leaves its phase are passed over, so its faces needn't be those that it has at other thicknesses. The bare film that its change counts from is only metastable, 0.21 J/m² over one that has left the phase, in r²SCAN+rVV10.", "r²SCAN+rVV10": 1.93, "r²SCAN": 1.94, "PBEsol": 1.75, "LDA": 1.74}, {"member": "3 × (HCl taken up) on each face", "note": "A film that we count as having left this phase is 0.17 J/m² lower in r²SCAN+rVV10. Its faces have over 11 μC/cm² of uncancelled charge. Any faces with which it leaves its phase are passed over, so its faces needn't be those that it has at other thicknesses. It lies on another cut of the crystal than the one that breaks the fewest bonds, on which it ended higher or left its phase. Its cut leaves part of a rumpled layer on each face, so each of its layers here joins parts of two. Like films may lie on either cut, and a difference between them can be mainly due to that. The bare film that its change counts from lies on another cut of the crystal, so that change includes rearranging the film from one cut to the other. The bare film that its change counts from is only metastable, 0.21 J/m² over one that has left the phase, in r²SCAN+rVV10.", "r²SCAN+rVV10": 1.46, "r²SCAN": 1.47, "PBEsol": 1.32, "LDA": 1.31}, {"member": "1 × (NH3 taken up) on each face", "note": "A film that we count as having left this phase is 0.09 J/m² lower in r²SCAN+rVV10. Its faces have over 11 μC/cm² of uncancelled charge. The bare film that its change counts from is only metastable, 0.21 J/m² over one that has left the phase, in r²SCAN+rVV10.", "r²SCAN+rVV10": 1.88, "r²SCAN": 1.89, "PBEsol": 1.7, "LDA": 1.69}, {"member": "1 × (O replaced by 2 F) on each face", "note": "A film that we count as having left this phase is 0.17 J/m² lower in r²SCAN+rVV10. Its faces have over 11 μC/cm² of uncancelled charge. Any faces with which it leaves its phase are passed over, so its faces needn't be those that it has at other thicknesses. The bare film that its change counts from is only metastable, 0.21 J/m² over one that has left the phase, in r²SCAN+rVV10.", "r²SCAN+rVV10": 1.85, "r²SCAN": 1.86, "PBEsol": 1.69, "LDA": 1.69}, {"member": "2 × (O replaced by 2 F) on each face", "note": "A film that we count as having left this phase is 0.17 J/m² lower in r²SCAN+rVV10. Its faces have over 11 μC/cm² of uncancelled charge. Any faces with which it leaves its phase are passed over, so its faces needn't be those that it has at other thicknesses. The bare film that its change counts from is only metastable, 0.21 J/m² over one that has left the phase, in r²SCAN+rVV10.", "r²SCAN+rVV10": 1.03, "r²SCAN": 1.03, "PBEsol": 0.93, "LDA": 0.94}, {"member": "3 × (O replaced by 2 F) on each face", "note": "A film that we count as having left this phase is 0.04 J/m² lower in r²SCAN+rVV10. Its faces have over 11 μC/cm² of uncancelled charge. It lies on another cut of the crystal than the one that breaks the fewest bonds, on which it ended higher or left its phase. Its cut leaves part of a rumpled layer on each face, so each of its layers here joins parts of two. Like films may lie on either cut, and a difference between them can be mainly due to that. The bare film that its change counts from lies on another cut of the crystal, so that change includes rearranging the film from one cut to the other. The bare film that its change counts from is only metastable, 0.21 J/m² over one that has left the phase, in r²SCAN+rVV10.", "r²SCAN+rVV10": 2.55, "r²SCAN": 2.55, "PBEsol": 2.34, "LDA": 2.34}, {"member": "1 × (O replaced by 2 Cl) on each face", "note": "A film that we count as having left this phase is 0.20 J/m² lower in r²SCAN+rVV10. Its faces have over 11 μC/cm² of uncancelled charge. Any faces with which it leaves its phase are passed over, so its faces needn't be those that it has at other thicknesses. The bare film that its change counts from is only metastable, 0.21 J/m² over one that has left the phase, in r²SCAN+rVV10.", "r²SCAN+rVV10": 1.8, "r²SCAN": 1.8, "PBEsol": 1.62, "LDA": 1.62}, {"member": "1 × (O replaced by NH) on each face", "note": "A film that we count as having left this phase is 0.14 J/m² lower in r²SCAN+rVV10. Its faces have over 11 μC/cm² of uncancelled charge. Any faces with which it leaves its phase are passed over, so its faces needn't be those that it has at other thicknesses. The bare film that its change counts from is only metastable, 0.21 J/m² over one that has left the phase, in r²SCAN+rVV10.", "r²SCAN+rVV10": 1.6, "r²SCAN": 1.61, "PBEsol": 1.5, "LDA": 1.52}, {"member": "3 × (O replaced by NH) on each face", "note": "A film that we count as having left this phase is 0.14 J/m² lower in r²SCAN+rVV10. Its faces have over 11 μC/cm² of uncancelled charge. Any faces with which it leaves its phase are passed over, so its faces needn't be those that it has at other thicknesses. The bare film that its change counts from is only metastable, 0.21 J/m² over one that has left the phase, in r²SCAN+rVV10.", "r²SCAN+rVV10": 1.78, "r²SCAN": 1.79, "PBEsol": 1.6, "LDA": 1.57}, {"member": "1 × (3 O replaced by 2 N) on each face", "note": "It has left its phase, as it was cut. The bare film that its change counts from is only metastable, 0.21 J/m² over one that has left the phase, in r²SCAN+rVV10.", "r²SCAN+rVV10": -0.07, "r²SCAN": -0.07, "PBEsol": -0.06, "LDA": -0.06}, {"member": "1 × (O added as a peroxide) on each face", "note": "A film that we count as having left this phase is 0.05 J/m² lower in r²SCAN+rVV10. Its faces have over 11 μC/cm² of uncancelled charge. It may be partway to the tetragonal (P4₂/nmc) phase, whose crystal, turned and evenly strained, fits its middle better than its own does: the atoms are a root-mean-square 0.27 Å off, against 0.31. The bare film that its change counts from is only metastable, 0.21 J/m² over one that has left the phase, in r²SCAN+rVV10.", "r²SCAN+rVV10": 2.21, "r²SCAN": 2.22, "PBEsol": 2.07, "LDA": 2.05}, {"member": "3 × (O added as a peroxide) on each face", "note": "Its faces have over 11 μC/cm² of uncancelled charge. The bare film that its change counts from is only metastable, 0.21 J/m² over one that has left the phase, in r²SCAN+rVV10.", "r²SCAN+rVV10": 1.91, "r²SCAN": 1.91, "PBEsol": 1.77, "LDA": 1.77}], "agreement": {"margin": 0.05, "all methods": {"on_each_member's_sign": {"agree": 17, "disagree": 0}, "on_each_pair's_order": {"agree": 120, "disagree": 0, "too_close_to_tell": 16}}, "r²SCAN against r²SCAN+rVV10": {"on_each_member's_sign": {"agree": 17, "disagree": 0}, "on_each_pair's_order": {"agree": 122, "disagree": 0, "too_close_to_tell": 14}, "mean_difference": 0.00588, "mean_absolute_difference_as_percent_of_the_mean_size": 0.3, "mean_absolute_difference_in_changes_between_members_as_percent_of_their_mean_size": 0.9}, "PBEsol against r²SCAN+rVV10": {"on_each_member's_sign": {"agree": 17, "disagree": 0}, "on_each_pair's_order": {"agree": 123, "disagree": 0, "too_close_to_tell": 13}, "mean_difference": -0.155, "mean_absolute_difference_as_percent_of_the_mean_size": 8.6, "mean_absolute_difference_in_changes_between_members_as_percent_of_their_mean_size": 8.9}, "LDA against r²SCAN+rVV10": {"on_each_member's_sign": {"agree": 17, "disagree": 0}, "on_each_pair's_order": {"agree": 121, "disagree": 0, "too_close_to_tell": 15}, "mean_difference": -0.159, "mean_absolute_difference_as_percent_of_the_mean_size": 8.8, "mean_absolute_difference_in_changes_between_members_as_percent_of_their_mean_size": 10.0}}}, {"quantity": "the polar shift in the film's middle, as a percentage of the crystal's", "methods_and_checks": [{"for": ["bare"], "about": "Single points, in VASP unless another code is named, on r²SCAN+rVV10 structures that the learned potential PET-MAD searched, at 0 K with static nuclei. One-shot HSE06 is HSE06's energy and levels on r²SCAN+rVV10's orbitals, without self-consistency. It hasn't been checked against measurements. A search with twice the effort, from another seed, found a lower form, by over 0.02 J/m², in 0 of 40 bare films that keep their phase. The largest gain was 0.00 J/m², or 0% of their mean surface energy. The records give the forms so found, but a film with no such start may have missed as much."}, {"for": ["1 × (H2O taken up) on each face", "2 × (H2O taken up) on each face", "3 × (H2O taken up) on each face", "4 × (H2O taken up) on each face", "5 × (H2O taken up) on each face", "1 × (HF taken up) on each face", "3 × (HF taken up) on each face", "1 × (HCl taken up) on each face", "3 × (HCl taken up) on each face", "1 × (NH3 taken up) on each face", "3 × (NH3 taken up) on each face", "1 × (O replaced by NH) on each face", "3 × (O replaced by NH) on each face"], "about": "Single points, in VASP unless another code is named, on r²SCAN+rVV10 structures that the learned potential PET-MAD searched, at 0 K with static nuclei. One-shot HSE06 is HSE06's energy and levels on r²SCAN+rVV10's orbitals, without self-consistency. It hasn't been checked against measurements. A search with twice the effort, from another seed, found a lower form, by over 0.02 J/m², in 3 of 34 films with an ending or moved ions that keep their phase. The largest gain was 0.09 J/m², or 8% of their mean surface energy. The records give the forms so found, but a film with no such start may have missed as much. With hydrogen on the faces, the levels depend on which of several nearly tied arrangements is lowest. In 33 of our first 94 watered films with several forms, those within 0.1 eV of each other differed by over 0.5 eV in the vacuum's step, and by up to 1.9 eV, or 30% of an ionisation energy."}, {"for": ["1 × (O replaced by 2 F) on each face", "2 × (O replaced by 2 F) on each face", "3 × (O replaced by 2 F) on each face", "1 × (O replaced by 2 Cl) on each face", "1 × (3 O replaced by 2 N) on each face", "1 × (O added as a peroxide) on each face", "3 × (O added as a peroxide) on each face"], "about": "Single points, in VASP unless another code is named, on r²SCAN+rVV10 structures that the learned potential PET-MAD searched, at 0 K with static nuclei. One-shot HSE06 is HSE06's energy and levels on r²SCAN+rVV10's orbitals, without self-consistency. It hasn't been checked against measurements. A search with twice the effort, from another seed, found a lower form, by over 0.02 J/m², in 3 of 34 films with an ending or moved ions that keep their phase. The largest gain was 0.09 J/m², or 8% of their mean surface energy. The records give the forms so found, but a film with no such start may have missed as much."}], "members": [{"member": "bare", "note": "A film that we count as having left this phase is 0.21 J/m² lower in r²SCAN+rVV10. Its faces have over 11 μC/cm² of uncancelled charge. Any faces with which it leaves its phase are passed over, so its faces needn't be those that it has at other thicknesses.", "r²SCAN+rVV10": 52.0}, {"member": "1 × (H2O taken up) on each face", "note": "A film that we count as having left this phase is 0.08 J/m² lower in r²SCAN+rVV10. Its faces have over 11 μC/cm² of uncancelled charge. The bare film that its change counts from is only metastable, 0.21 J/m² over one that has left the phase, in r²SCAN+rVV10.", "r²SCAN+rVV10": 49.0}, {"member": "2 × (H2O taken up) on each face", "note": "A film that we count as having left this phase is 0.34 J/m² lower in r²SCAN+rVV10. Its faces have over 11 μC/cm² of uncancelled charge. Any faces with which it leaves its phase are passed over, so its faces needn't be those that it has at other thicknesses. The bare film that its change counts from is only metastable, 0.21 J/m² over one that has left the phase, in r²SCAN+rVV10.", "r²SCAN+rVV10": 51.0}, {"member": "3 × (H2O taken up) on each face", "note": "A film that we count as having left this phase is 0.30 J/m² lower in r²SCAN+rVV10. Its faces have over 11 μC/cm² of uncancelled charge. Any faces with which it leaves its phase are passed over, so its faces needn't be those that it has at other thicknesses. The bare film that its change counts from is only metastable, 0.21 J/m² over one that has left the phase, in r²SCAN+rVV10. Some of its molecules are on no cation, and its levels depend on how those are turned, so they aren't compared.", "r²SCAN+rVV10": 55.0}, {"member": "4 × (H2O taken up) on each face", "note": "A film that we count as having left this phase is 0.30 J/m² lower in r²SCAN+rVV10. Its faces have over 11 μC/cm² of uncancelled charge. The first empty level of the film lies so near the vacuum's that it may be a state of the vacuum. Any faces with which it leaves its phase are passed over, so its faces needn't be those that it has at other thicknesses. The bare film that its change counts from is only metastable, 0.21 J/m² over one that has left the phase, in r²SCAN+rVV10. Some of its molecules are on no cation, and its levels depend on how those are turned, so they aren't compared.", "r²SCAN+rVV10": 58.0}, {"member": "5 × (H2O taken up) on each face", "note": "Its faces have over 11 μC/cm² of uncancelled charge. The bare film that its change counts from is only metastable, 0.21 J/m² over one that has left the phase, in r²SCAN+rVV10. Some of its molecules are on no cation, and its levels depend on how those are turned, so they aren't compared.", "r²SCAN+rVV10": 58.0}, {"member": "1 × (HF taken up) on each face", "note": "A film that we count as having left this phase is 0.11 J/m² lower in r²SCAN+rVV10. Its faces have over 11 μC/cm² of uncancelled charge. Any faces with which it leaves its phase are passed over, so its faces needn't be those that it has at other thicknesses. The bare film that its change counts from is only metastable, 0.21 J/m² over one that has left the phase, in r²SCAN+rVV10.", "r²SCAN+rVV10": 49.0}, {"member": "3 × (HF taken up) on each face", "note": "A film that we count as having left this phase is 0.34 J/m² lower in r²SCAN+rVV10. Its faces have over 11 μC/cm² of uncancelled charge. Any faces with which it leaves its phase are passed over, so its faces needn't be those that it has at other thicknesses. It lies on another cut of the crystal than the one that breaks the fewest bonds, on which it ended higher or left its phase. Its cut leaves part of a rumpled layer on each face, so each of its layers here joins parts of two. Like films may lie on either cut, and a difference between them can be mainly due to that. The bare film that its change counts from lies on another cut of the crystal, so that change includes rearranging the film from one cut to the other. The bare film that its change counts from is only metastable, 0.21 J/m² over one that has left the phase, in r²SCAN+rVV10.", "r²SCAN+rVV10": 62.0}, {"member": "1 × (HCl taken up) on each face", "note": "A film that we count as having left this phase is 0.13 J/m² lower in r²SCAN+rVV10. Its faces have over 11 μC/cm² of uncancelled charge. Any faces with which it leaves its phase are passed over, so its faces needn't be those that it has at other thicknesses. The bare film that its change counts from is only metastable, 0.21 J/m² over one that has left the phase, in r²SCAN+rVV10.", "r²SCAN+rVV10": 51.0}, {"member": "3 × (HCl taken up) on each face", "note": "A film that we count as having left this phase is 0.17 J/m² lower in r²SCAN+rVV10. Its faces have over 11 μC/cm² of uncancelled charge. Any faces with which it leaves its phase are passed over, so its faces needn't be those that it has at other thicknesses. It lies on another cut of the crystal than the one that breaks the fewest bonds, on which it ended higher or left its phase. Its cut leaves part of a rumpled layer on each face, so each of its layers here joins parts of two. Like films may lie on either cut, and a difference between them can be mainly due to that. The bare film that its change counts from lies on another cut of the crystal, so that change includes rearranging the film from one cut to the other. The bare film that its change counts from is only metastable, 0.21 J/m² over one that has left the phase, in r²SCAN+rVV10.", "r²SCAN+rVV10": 53.0}, {"member": "1 × (NH3 taken up) on each face", "note": "A film that we count as having left this phase is 0.09 J/m² lower in r²SCAN+rVV10. Its faces have over 11 μC/cm² of uncancelled charge. The bare film that its change counts from is only metastable, 0.21 J/m² over one that has left the phase, in r²SCAN+rVV10.", "r²SCAN+rVV10": 51.0}, {"member": "3 × (NH3 taken up) on each face", "note": "A film that we count as having left this phase is 0.15 J/m² lower in r²SCAN+rVV10. Its faces have over 11 μC/cm² of uncancelled charge. Any faces with which it leaves its phase are passed over, so its faces needn't be those that it has at other thicknesses. The bare film that its change counts from is only metastable, 0.21 J/m² over one that has left the phase, in r²SCAN+rVV10. Some of its molecules are on no cation, and its levels depend on how those are turned, so they aren't compared.", "r²SCAN+rVV10": 57.0}, {"member": "1 × (O replaced by 2 F) on each face", "note": "A film that we count as having left this phase is 0.17 J/m² lower in r²SCAN+rVV10. Its faces have over 11 μC/cm² of uncancelled charge. Any faces with which it leaves its phase are passed over, so its faces needn't be those that it has at other thicknesses. The bare film that its change counts from is only metastable, 0.21 J/m² over one that has left the phase, in r²SCAN+rVV10.", "r²SCAN+rVV10": 51.0}, {"member": "2 × (O replaced by 2 F) on each face", "note": "A film that we count as having left this phase is 0.17 J/m² lower in r²SCAN+rVV10. Its faces have over 11 μC/cm² of uncancelled charge. Any faces with which it leaves its phase are passed over, so its faces needn't be those that it has at other thicknesses. The bare film that its change counts from is only metastable, 0.21 J/m² over one that has left the phase, in r²SCAN+rVV10.", "r²SCAN+rVV10": 49.0}, {"member": "3 × (O replaced by 2 F) on each face", "note": "A film that we count as having left this phase is 0.04 J/m² lower in r²SCAN+rVV10. Its faces have over 11 μC/cm² of uncancelled charge. It lies on another cut of the crystal than the one that breaks the fewest bonds, on which it ended higher or left its phase. Its cut leaves part of a rumpled layer on each face, so each of its layers here joins parts of two. Like films may lie on either cut, and a difference between them can be mainly due to that. The bare film that its change counts from lies on another cut of the crystal, so that change includes rearranging the film from one cut to the other. The bare film that its change counts from is only metastable, 0.21 J/m² over one that has left the phase, in r²SCAN+rVV10.", "r²SCAN+rVV10": 62.0}, {"member": "1 × (O replaced by 2 Cl) on each face", "note": "A film that we count as having left this phase is 0.20 J/m² lower in r²SCAN+rVV10. Its faces have over 11 μC/cm² of uncancelled charge. Any faces with which it leaves its phase are passed over, so its faces needn't be those that it has at other thicknesses. The bare film that its change counts from is only metastable, 0.21 J/m² over one that has left the phase, in r²SCAN+rVV10.", "r²SCAN+rVV10": 54.0}, {"member": "1 × (O replaced by NH) on each face", "note": "A film that we count as having left this phase is 0.14 J/m² lower in r²SCAN+rVV10. Its faces have over 11 μC/cm² of uncancelled charge. Any faces with which it leaves its phase are passed over, so its faces needn't be those that it has at other thicknesses. The bare film that its change counts from is only metastable, 0.21 J/m² over one that has left the phase, in r²SCAN+rVV10.", "r²SCAN+rVV10": 59.0}, {"member": "3 × (O replaced by NH) on each face", "note": "A film that we count as having left this phase is 0.14 J/m² lower in r²SCAN+rVV10. Its faces have over 11 μC/cm² of uncancelled charge. Any faces with which it leaves its phase are passed over, so its faces needn't be those that it has at other thicknesses. The bare film that its change counts from is only metastable, 0.21 J/m² over one that has left the phase, in r²SCAN+rVV10.", "r²SCAN+rVV10": 52.0}, {"member": "1 × (3 O replaced by 2 N) on each face", "note": "It has left its phase, as it was cut. The bare film that its change counts from is only metastable, 0.21 J/m² over one that has left the phase, in r²SCAN+rVV10."}, {"member": "1 × (O added as a peroxide) on each face", "note": "A film that we count as having left this phase is 0.05 J/m² lower in r²SCAN+rVV10. Its faces have over 11 μC/cm² of uncancelled charge. It may be partway to the tetragonal (P4₂/nmc) phase, whose crystal, turned and evenly strained, fits its middle better than its own does: the atoms are a root-mean-square 0.27 Å off, against 0.31. The bare film that its change counts from is only metastable, 0.21 J/m² over one that has left the phase, in r²SCAN+rVV10.", "r²SCAN+rVV10": 35.0}, {"member": "3 × (O added as a peroxide) on each face", "note": "Its faces have over 11 μC/cm² of uncancelled charge. The bare film that its change counts from is only metastable, 0.21 J/m² over one that has left the phase, in r²SCAN+rVV10.", "r²SCAN+rVV10": 56.0}]}, {"quantity": "the film's energy over the compound's usual crystal, against free H2O at 0 K, in meV per cation", "methods_and_checks": ["Single points, in VASP unless another code is named, on r²SCAN+rVV10 structures that the learned potential PET-MAD searched, at 0 K with static nuclei. One-shot HSE06 is HSE06's energy and levels on r²SCAN+rVV10's orbitals, without self-consistency. r²SCAN+rVV10's adsorption energies of water, with no vibrations, against 10 heats measured on oxides' powders: 39% off on average (our mark is 25%), and 10 are too large in size; the changes between them are 59% off (mark 50%), and 26 of 33 go the right way. This missed our marks. r²SCAN+rVV10's adsorption energies of water and ammonia, with no vibrations, against 6 from thermal desorption off single faces of TiO2 and MgO: 24% off on average (our mark is 25%), and 5 are too large in size; the changes between them are 40% off (mark 50%), and 6 of 6 go the right way. This met our marks. r²SCAN+rVV10's surface energies with water, against 7 measured on powders: 62% off on average (our mark is 25%), and 0 are too large in size; the changes between them are 92% off (mark 50%), and 13 of 17 go the right way. This missed our marks. A search with twice the effort, from another seed, found a lower form, by over 0.02 J/m², in 3 of 34 films with an ending or moved ions that keep their phase. The largest gain was 0.09 J/m², or 8% of their mean surface energy. The records give the forms so found, but a film with no such start may have missed as much."], "members": [{"member": "1 × (H2O taken up) on each face", "note": "A film that we count as having left this phase is 0.08 J/m² lower in r²SCAN+rVV10. Its faces have over 11 μC/cm² of uncancelled charge. The bare film that its change counts from is only metastable, 0.21 J/m² over one that has left the phase, in r²SCAN+rVV10.", "r²SCAN+rVV10": 367.2, "r²SCAN": 322.7, "PBEsol": 304.7, "LDA": 319.1, "one-shot HSE06": 304.0}, {"member": "2 × (H2O taken up) on each face", "note": "A film that we count as having left this phase is 0.34 J/m² lower in r²SCAN+rVV10. Its faces have over 11 μC/cm² of uncancelled charge. Any faces with which it leaves its phase are passed over, so its faces needn't be those that it has at other thicknesses. The bare film that its change counts from is only metastable, 0.21 J/m² over one that has left the phase, in r²SCAN+rVV10.", "r²SCAN+rVV10": 196.8, "r²SCAN": 170.6, "PBEsol": 151.0, "LDA": 117.3, "one-shot HSE06": 174.6}, {"member": "3 × (H2O taken up) on each face", "note": "A film that we count as having left this phase is 0.30 J/m² lower in r²SCAN+rVV10. Its faces have over 11 μC/cm² of uncancelled charge. Any faces with which it leaves its phase are passed over, so its faces needn't be those that it has at other thicknesses. The bare film that its change counts from is only metastable, 0.21 J/m² over one that has left the phase, in r²SCAN+rVV10. Some of its molecules are on no cation, and its levels depend on how those are turned, so they aren't compared.", "r²SCAN+rVV10": 53.0, "r²SCAN": 46.2, "PBEsol": 35.2, "LDA": -45.7, "one-shot HSE06": 76.5}, {"member": "4 × (H2O taken up) on each face", "note": "A film that we count as having left this phase is 0.30 J/m² lower in r²SCAN+rVV10. Its faces have over 11 μC/cm² of uncancelled charge. The first empty level of the film lies so near the vacuum's that it may be a state of the vacuum. Any faces with which it leaves its phase are passed over, so its faces needn't be those that it has at other thicknesses. The bare film that its change counts from is only metastable, 0.21 J/m² over one that has left the phase, in r²SCAN+rVV10. Some of its molecules are on no cation, and its levels depend on how those are turned, so they aren't compared.", "r²SCAN+rVV10": -53.8, "r²SCAN": -45.8, "PBEsol": -68.4, "LDA": -195.6, "one-shot HSE06": 0.8}, {"member": "5 × (H2O taken up) on each face", "note": "Its faces have over 11 μC/cm² of uncancelled charge. The bare film that its change counts from is only metastable, 0.21 J/m² over one that has left the phase, in r²SCAN+rVV10. Some of its molecules are on no cation, and its levels depend on how those are turned, so they aren't compared.", "r²SCAN+rVV10": -154.2, "r²SCAN": -129.9, "PBEsol": -163.0, "LDA": -335.6, "one-shot HSE06": -65.1}], "agreement": {"margin": 3.0, "all methods": {"on_each_member's_sign": {"agree": 3, "disagree": 1, "too_close_to_tell": 1}, "on_each_pair's_order": {"agree": 10, "disagree": 0}}, "r²SCAN against r²SCAN+rVV10": {"on_each_member's_sign": {"agree": 5, "disagree": 0}, "on_each_pair's_order": {"agree": 10, "disagree": 0}, "mean_difference": -9.04, "mean_absolute_difference_as_percent_of_the_mean_size": 13.3, "mean_absolute_difference_in_changes_between_members_as_percent_of_their_mean_size": 13.3}, "PBEsol against r²SCAN+rVV10": {"on_each_member's_sign": {"agree": 5, "disagree": 0}, "on_each_pair's_order": {"agree": 10, "disagree": 0}, "mean_difference": -29.9, "mean_absolute_difference_as_percent_of_the_mean_size": 18.1, "mean_absolute_difference_in_changes_between_members_as_percent_of_their_mean_size": 10.7}, "LDA against r²SCAN+rVV10": {"on_each_member's_sign": {"agree": 4, "disagree": 1}, "on_each_pair's_order": {"agree": 10, "disagree": 0}, "mean_difference": -110.0, "mean_absolute_difference_as_percent_of_the_mean_size": 66.6, "mean_absolute_difference_in_changes_between_members_as_percent_of_their_mean_size": 25.4}, "one-shot HSE06 against r²SCAN+rVV10": {"on_each_member's_sign": {"agree": 4, "disagree": 0, "too_close_to_tell": 1}, "on_each_pair's_order": {"agree": 10, "disagree": 0}, "mean_difference": 16.4, "mean_absolute_difference_as_percent_of_the_mean_size": 30.6, "mean_absolute_difference_in_changes_between_members_as_percent_of_their_mean_size": 29.5}}}, {"quantity": "the energy of the change from the bare film, against free H2O at 0 K, in eV for each (H2O taken up)", "methods_and_checks": ["Single points, in VASP unless another code is named, on r²SCAN+rVV10 structures that the learned potential PET-MAD searched, at 0 K with static nuclei. One-shot HSE06 is HSE06's energy and levels on r²SCAN+rVV10's orbitals, without self-consistency. r²SCAN+rVV10's adsorption energies of water, with no vibrations, against 10 heats measured on oxides' powders: 39% off on average (our mark is 25%), and 10 are too large in size; the changes between them are 59% off (mark 50%), and 26 of 33 go the right way. This missed our marks. r²SCAN+rVV10's adsorption energies of water and ammonia, with no vibrations, against 6 from thermal desorption off single faces of TiO2 and MgO: 24% off on average (our mark is 25%), and 5 are too large in size; the changes between them are 40% off (mark 50%), and 6 of 6 go the right way. This met our marks. r²SCAN+rVV10's surface energies with water, against 7 measured on powders: 62% off on average (our mark is 25%), and 0 are too large in size; the changes between them are 92% off (mark 50%), and 13 of 17 go the right way. This missed our marks. A search with twice the effort, from another seed, found a lower form, by over 0.02 J/m², in 3 of 34 films with an ending or moved ions that keep their phase. The largest gain was 0.09 J/m², or 8% of their mean surface energy. The records give the forms so found, but a film with no such start may have missed as much."], "members": [{"member": "1 × (H2O taken up) on each face", "note": "A film that we count as having left this phase is 0.08 J/m² lower in r²SCAN+rVV10. Its faces have over 11 μC/cm² of uncancelled charge. The bare film that its change counts from is only metastable, 0.21 J/m² over one that has left the phase, in r²SCAN+rVV10.", "r²SCAN+rVV10": -2.442, "r²SCAN": -2.337, "PBEsol": -2.212, "LDA": -2.516, "one-shot HSE06": -2.239}, {"member": "2 × (H2O taken up) on each face", "note": "A film that we count as having left this phase is 0.34 J/m² lower in r²SCAN+rVV10. Its faces have over 11 μC/cm² of uncancelled charge. Any faces with which it leaves its phase are passed over, so its faces needn't be those that it has at other thicknesses. The bare film that its change counts from is only metastable, 0.21 J/m² over one that has left the phase, in r²SCAN+rVV10.", "r²SCAN+rVV10": -1.902, "r²SCAN": -1.777, "PBEsol": -1.721, "LDA": -2.065, "one-shot HSE06": -1.637}, {"member": "3 × (H2O taken up) on each face", "note": "A film that we count as having left this phase is 0.30 J/m² lower in r²SCAN+rVV10. Its faces have over 11 μC/cm² of uncancelled charge. Any faces with which it leaves its phase are passed over, so its faces needn't be those that it has at other thicknesses. The bare film that its change counts from is only metastable, 0.21 J/m² over one that has left the phase, in r²SCAN+rVV10. Some of its molecules are on no cation, and its levels depend on how those are turned, so they aren't compared.", "r²SCAN+rVV10": -1.652, "r²SCAN": -1.516, "PBEsol": -1.456, "LDA": -1.811, "one-shot HSE06": -1.353}, {"member": "4 × (H2O taken up) on each face", "note": "A film that we count as having left this phase is 0.30 J/m² lower in r²SCAN+rVV10. Its faces have over 11 μC/cm² of uncancelled charge. The first empty level of the film lies so near the vacuum's that it may be a state of the vacuum. Any faces with which it leaves its phase are passed over, so its faces needn't be those that it has at other thicknesses. The bare film that its change counts from is only metastable, 0.21 J/m² over one that has left the phase, in r²SCAN+rVV10. Some of its molecules are on no cation, and its levels depend on how those are turned, so they aren't compared.", "r²SCAN+rVV10": -1.452, "r²SCAN": -1.321, "PBEsol": -1.299, "LDA": -1.658, "one-shot HSE06": -1.166}, {"member": "5 × (H2O taken up) on each face", "note": "Its faces have over 11 μC/cm² of uncancelled charge. The bare film that its change counts from is only metastable, 0.21 J/m² over one that has left the phase, in r²SCAN+rVV10. Some of its molecules are on no cation, and its levels depend on how those are turned, so they aren't compared.", "r²SCAN+rVV10": -1.323, "r²SCAN": -1.192, "PBEsol": -1.191, "LDA": -1.551, "one-shot HSE06": -1.038}], "agreement": {"margin": 0.03, "all methods": {"on_each_member's_sign": {"agree": 5, "disagree": 0}, "on_each_pair's_order": {"agree": 10, "disagree": 0}}, "r²SCAN against r²SCAN+rVV10": {"on_each_member's_sign": {"agree": 5, "disagree": 0}, "on_each_pair's_order": {"agree": 10, "disagree": 0}, "mean_difference": 0.126, "mean_absolute_difference_as_percent_of_the_mean_size": 7.2, "mean_absolute_difference_in_changes_between_members_as_percent_of_their_mean_size": 2.5}, "PBEsol against r²SCAN+rVV10": {"on_each_member's_sign": {"agree": 5, "disagree": 0}, "on_each_pair's_order": {"agree": 10, "disagree": 0}, "mean_difference": 0.178, "mean_absolute_difference_as_percent_of_the_mean_size": 10.2, "mean_absolute_difference_in_changes_between_members_as_percent_of_their_mean_size": 8.9}, "LDA against r²SCAN+rVV10": {"on_each_member's_sign": {"agree": 5, "disagree": 0}, "on_each_pair's_order": {"agree": 10, "disagree": 0}, "mean_difference": -0.166, "mean_absolute_difference_as_percent_of_the_mean_size": 9.5, "mean_absolute_difference_in_changes_between_members_as_percent_of_their_mean_size": 13.2}, "one-shot HSE06 against r²SCAN+rVV10": {"on_each_member's_sign": {"agree": 5, "disagree": 0}, "on_each_pair's_order": {"agree": 10, "disagree": 0}, "mean_difference": 0.268, "mean_absolute_difference_as_percent_of_the_mean_size": 15.3, "mean_absolute_difference_in_changes_between_members_as_percent_of_their_mean_size": 7.9}}}, {"quantity": "the film's energy over the compound's usual crystal, against free HF at 0 K, in meV per cation", "methods_and_checks": ["Single points, in VASP unless another code is named, on r²SCAN+rVV10 structures that the learned potential PET-MAD searched, at 0 K with static nuclei. One-shot HSE06 is HSE06's energy and levels on r²SCAN+rVV10's orbitals, without self-consistency. It hasn't been checked against measurements. A search with twice the effort, from another seed, found a lower form, by over 0.02 J/m², in 3 of 34 films with an ending or moved ions that keep their phase. The largest gain was 0.09 J/m², or 8% of their mean surface energy. The records give the forms so found, but a film with no such start may have missed as much."], "members": [{"member": "1 × (HF taken up) on each face", "note": "A film that we count as having left this phase is 0.11 J/m² lower in r²SCAN+rVV10. Its faces have over 11 μC/cm² of uncancelled charge. Any faces with which it leaves its phase are passed over, so its faces needn't be those that it has at other thicknesses. The bare film that its change counts from is only metastable, 0.21 J/m² over one that has left the phase, in r²SCAN+rVV10.", "r²SCAN+rVV10": 298.7, "r²SCAN": 250.5, "PBEsol": 240.7, "LDA": 260.8, "one-shot HSE06": 233.3, "HSE06": 231.7}, {"member": "3 × (HF taken up) on each face", "note": "A film that we count as having left this phase is 0.34 J/m² lower in r²SCAN+rVV10. Its faces have over 11 μC/cm² of uncancelled charge. Any faces with which it leaves its phase are passed over, so its faces needn't be those that it has at other thicknesses. It lies on another cut of the crystal than the one that breaks the fewest bonds, on which it ended higher or left its phase. Its cut leaves part of a rumpled layer on each face, so each of its layers here joins parts of two. Like films may lie on either cut, and a difference between them can be mainly due to that. The bare film that its change counts from lies on another cut of the crystal, so that change includes rearranging the film from one cut to the other. The bare film that its change counts from is only metastable, 0.21 J/m² over one that has left the phase, in r²SCAN+rVV10.", "r²SCAN+rVV10": -138.9, "r²SCAN": -157.3, "PBEsol": -118.0, "LDA": -186.7, "one-shot HSE06": -116.9}], "agreement": {"margin": 3.0, "all methods": {"on_each_member's_sign": {"agree": 2, "disagree": 0}, "on_each_pair's_order": {"agree": 1, "disagree": 0}}, "r²SCAN against r²SCAN+rVV10": {"on_each_member's_sign": {"agree": 2, "disagree": 0}, "on_each_pair's_order": {"agree": 1, "disagree": 0}, "mean_difference": -33.3, "mean_absolute_difference_as_percent_of_the_mean_size": 15.2, "mean_absolute_difference_in_changes_between_members_as_percent_of_their_mean_size": 6.8}, "PBEsol against r²SCAN+rVV10": {"on_each_member's_sign": {"agree": 2, "disagree": 0}, "on_each_pair's_order": {"agree": 1, "disagree": 0}, "mean_difference": -18.5, "mean_absolute_difference_as_percent_of_the_mean_size": 18.0, "mean_absolute_difference_in_changes_between_members_as_percent_of_their_mean_size": 18.0}, "LDA against r²SCAN+rVV10": {"on_each_member's_sign": {"agree": 2, "disagree": 0}, "on_each_pair's_order": {"agree": 1, "disagree": 0}, "mean_difference": -42.8, "mean_absolute_difference_as_percent_of_the_mean_size": 19.6, "mean_absolute_difference_in_changes_between_members_as_percent_of_their_mean_size": 2.3}, "one-shot HSE06 against r²SCAN+rVV10": {"on_each_member's_sign": {"agree": 2, "disagree": 0}, "on_each_pair's_order": {"agree": 1, "disagree": 0}, "mean_difference": -21.7, "mean_absolute_difference_as_percent_of_the_mean_size": 20.0, "mean_absolute_difference_in_changes_between_members_as_percent_of_their_mean_size": 20.0}}}, {"quantity": "the energy of the change from the bare film, against free HF at 0 K, in eV for each (HF taken up)", "methods_and_checks": ["Single points, in VASP unless another code is named, on r²SCAN+rVV10 structures that the learned potential PET-MAD searched, at 0 K with static nuclei. One-shot HSE06 is HSE06's energy and levels on r²SCAN+rVV10's orbitals, without self-consistency. It hasn't been checked against measurements. A search with twice the effort, from another seed, found a lower form, by over 0.02 J/m², in 3 of 34 films with an ending or moved ions that keep their phase. The largest gain was 0.09 J/m², or 8% of their mean surface energy. The records give the forms so found, but a film with no such start may have missed as much."], "members": [{"member": "1 × (HF taken up) on each face", "note": "A film that we count as having left this phase is 0.11 J/m² lower in r²SCAN+rVV10. Its faces have over 11 μC/cm² of uncancelled charge. Any faces with which it leaves its phase are passed over, so its faces needn't be those that it has at other thicknesses. The bare film that its change counts from is only metastable, 0.21 J/m² over one that has left the phase, in r²SCAN+rVV10.", "r²SCAN+rVV10": -2.989, "r²SCAN": -2.914, "PBEsol": -2.724, "LDA": -2.983, "one-shot HSE06": -2.804, "HSE06": -2.803}, {"member": "3 × (HF taken up) on each face", "note": "A film that we count as having left this phase is 0.34 J/m² lower in r²SCAN+rVV10. Its faces have over 11 μC/cm² of uncancelled charge. Any faces with which it leaves its phase are passed over, so its faces needn't be those that it has at other thicknesses. It lies on another cut of the crystal than the one that breaks the fewest bonds, on which it ended higher or left its phase. Its cut leaves part of a rumpled layer on each face, so each of its layers here joins parts of two. Like films may lie on either cut, and a difference between them can be mainly due to that. The bare film that its change counts from lies on another cut of the crystal, so that change includes rearranging the film from one cut to the other. The bare film that its change counts from is only metastable, 0.21 J/m² over one that has left the phase, in r²SCAN+rVV10.", "r²SCAN+rVV10": -2.164, "r²SCAN": -2.059, "PBEsol": -1.864, "LDA": -2.187, "one-shot HSE06": -1.869}], "agreement": {"margin": 0.03, "all methods": {"on_each_member's_sign": {"agree": 2, "disagree": 0}, "on_each_pair's_order": {"agree": 1, "disagree": 0}}, "r²SCAN against r²SCAN+rVV10": {"on_each_member's_sign": {"agree": 2, "disagree": 0}, "on_each_pair's_order": {"agree": 1, "disagree": 0}, "mean_difference": 0.09, "mean_absolute_difference_as_percent_of_the_mean_size": 3.5, "mean_absolute_difference_in_changes_between_members_as_percent_of_their_mean_size": 3.6}, "PBEsol against r²SCAN+rVV10": {"on_each_member's_sign": {"agree": 2, "disagree": 0}, "on_each_pair's_order": {"agree": 1, "disagree": 0}, "mean_difference": 0.282, "mean_absolute_difference_as_percent_of_the_mean_size": 11.0, "mean_absolute_difference_in_changes_between_members_as_percent_of_their_mean_size": 4.2}, "LDA against r²SCAN+rVV10": {"on_each_member's_sign": {"agree": 2, "disagree": 0}, "on_each_pair's_order": {"agree": 1, "disagree": 0}, "mean_difference": -0.0085, "mean_absolute_difference_as_percent_of_the_mean_size": 0.6, "mean_absolute_difference_in_changes_between_members_as_percent_of_their_mean_size": 3.5}, "one-shot HSE06 against r²SCAN+rVV10": {"on_each_member's_sign": {"agree": 2, "disagree": 0}, "on_each_pair's_order": {"agree": 1, "disagree": 0}, "mean_difference": 0.24, "mean_absolute_difference_as_percent_of_the_mean_size": 9.3, "mean_absolute_difference_in_changes_between_members_as_percent_of_their_mean_size": 13.3}}}, {"quantity": "the film's energy over the compound's usual crystal, against free HCl at 0 K, in meV per cation", "methods_and_checks": ["Single points, in VASP unless another code is named, on r²SCAN+rVV10 structures that the learned potential PET-MAD searched, at 0 K with static nuclei. One-shot HSE06 is HSE06's energy and levels on r²SCAN+rVV10's orbitals, without self-consistency. It hasn't been checked against measurements. A search with twice the effort, from another seed, found a lower form, by over 0.02 J/m², in 3 of 34 films with an ending or moved ions that keep their phase. The largest gain was 0.09 J/m², or 8% of their mean surface energy. The records give the forms so found, but a film with no such start may have missed as much."], "members": [{"member": "1 × (HCl taken up) on each face", "note": "A film that we count as having left this phase is 0.13 J/m² lower in r²SCAN+rVV10. Its faces have over 11 μC/cm² of uncancelled charge. Any faces with which it leaves its phase are passed over, so its faces needn't be those that it has at other thicknesses. The bare film that its change counts from is only metastable, 0.21 J/m² over one that has left the phase, in r²SCAN+rVV10.", "r²SCAN+rVV10": 317.7, "r²SCAN": 278.5, "PBEsol": 265.0, "LDA": 283.1, "one-shot HSE06": 256.8}, {"member": "3 × (HCl taken up) on each face", "note": "A film that we count as having left this phase is 0.17 J/m² lower in r²SCAN+rVV10. Its faces have over 11 μC/cm² of uncancelled charge. Any faces with which it leaves its phase are passed over, so its faces needn't be those that it has at other thicknesses. It lies on another cut of the crystal than the one that breaks the fewest bonds, on which it ended higher or left its phase. Its cut leaves part of a rumpled layer on each face, so each of its layers here joins parts of two. Like films may lie on either cut, and a difference between them can be mainly due to that. The bare film that its change counts from lies on another cut of the crystal, so that change includes rearranging the film from one cut to the other. The bare film that its change counts from is only metastable, 0.21 J/m² over one that has left the phase, in r²SCAN+rVV10.", "r²SCAN+rVV10": 3.7, "r²SCAN": 15.9, "PBEsol": 11.4, "LDA": -64.8, "one-shot HSE06": 41.6}], "agreement": {"margin": 3.0, "all methods": {"on_each_member's_sign": {"agree": 1, "disagree": 1}, "on_each_pair's_order": {"agree": 1, "disagree": 0}}, "r²SCAN against r²SCAN+rVV10": {"on_each_member's_sign": {"agree": 2, "disagree": 0}, "on_each_pair's_order": {"agree": 1, "disagree": 0}, "mean_difference": -13.5, "mean_absolute_difference_as_percent_of_the_mean_size": 16.0, "mean_absolute_difference_in_changes_between_members_as_percent_of_their_mean_size": 16.4}, "PBEsol against r²SCAN+rVV10": {"on_each_member's_sign": {"agree": 2, "disagree": 0}, "on_each_pair's_order": {"agree": 1, "disagree": 0}, "mean_difference": -22.5, "mean_absolute_difference_as_percent_of_the_mean_size": 18.8, "mean_absolute_difference_in_changes_between_members_as_percent_of_their_mean_size": 19.2}, "LDA against r²SCAN+rVV10": {"on_each_member's_sign": {"agree": 1, "disagree": 1}, "on_each_pair's_order": {"agree": 1, "disagree": 0}, "mean_difference": -51.5, "mean_absolute_difference_as_percent_of_the_mean_size": 32.1, "mean_absolute_difference_in_changes_between_members_as_percent_of_their_mean_size": 10.8}, "one-shot HSE06 against r²SCAN+rVV10": {"on_each_member's_sign": {"agree": 2, "disagree": 0}, "on_each_pair's_order": {"agree": 1, "disagree": 0}, "mean_difference": -11.5, "mean_absolute_difference_as_percent_of_the_mean_size": 30.7, "mean_absolute_difference_in_changes_between_members_as_percent_of_their_mean_size": 31.5}}}, {"quantity": "the energy of the change from the bare film, against free HCl at 0 K, in eV for each (HCl taken up)", "methods_and_checks": ["Single points, in VASP unless another code is named, on r²SCAN+rVV10 structures that the learned potential PET-MAD searched, at 0 K with static nuclei. One-shot HSE06 is HSE06's energy and levels on r²SCAN+rVV10's orbitals, without self-consistency. It hasn't been checked against measurements. A search with twice the effort, from another seed, found a lower form, by over 0.02 J/m², in 3 of 34 films with an ending or moved ions that keep their phase. The largest gain was 0.09 J/m², or 8% of their mean surface energy. The records give the forms so found, but a film with no such start may have missed as much."], "members": [{"member": "1 × (HCl taken up) on each face", "note": "A film that we count as having left this phase is 0.13 J/m² lower in r²SCAN+rVV10. Its faces have over 11 μC/cm² of uncancelled charge. Any faces with which it leaves its phase are passed over, so its faces needn't be those that it has at other thicknesses. The bare film that its change counts from is only metastable, 0.21 J/m² over one that has left the phase, in r²SCAN+rVV10.", "r²SCAN+rVV10": -2.837, "r²SCAN": -2.69, "PBEsol": -2.53, "LDA": -2.804, "one-shot HSE06": -2.616}, {"member": "3 × (HCl taken up) on each face", "note": "A film that we count as having left this phase is 0.17 J/m² lower in r²SCAN+rVV10. Its faces have over 11 μC/cm² of uncancelled charge. Any faces with which it leaves its phase are passed over, so its faces needn't be those that it has at other thicknesses. It lies on another cut of the crystal than the one that breaks the fewest bonds, on which it ended higher or left its phase. Its cut leaves part of a rumpled layer on each face, so each of its layers here joins parts of two. Like films may lie on either cut, and a difference between them can be mainly due to that. The bare film that its change counts from lies on another cut of the crystal, so that change includes rearranging the film from one cut to the other. The bare film that its change counts from is only metastable, 0.21 J/m² over one that has left the phase, in r²SCAN+rVV10.", "r²SCAN+rVV10": -1.783, "r²SCAN": -1.597, "PBEsol": -1.519, "LDA": -1.862, "one-shot HSE06": -1.446}], "agreement": {"margin": 0.03, "all methods": {"on_each_member's_sign": {"agree": 2, "disagree": 0}, "on_each_pair's_order": {"agree": 1, "disagree": 0}}, "r²SCAN against r²SCAN+rVV10": {"on_each_member's_sign": {"agree": 2, "disagree": 0}, "on_each_pair's_order": {"agree": 1, "disagree": 0}, "mean_difference": 0.167, "mean_absolute_difference_as_percent_of_the_mean_size": 7.2, "mean_absolute_difference_in_changes_between_members_as_percent_of_their_mean_size": 3.7}, "PBEsol against r²SCAN+rVV10": {"on_each_member's_sign": {"agree": 2, "disagree": 0}, "on_each_pair's_order": {"agree": 1, "disagree": 0}, "mean_difference": 0.286, "mean_absolute_difference_as_percent_of_the_mean_size": 12.4, "mean_absolute_difference_in_changes_between_members_as_percent_of_their_mean_size": 4.1}, "LDA against r²SCAN+rVV10": {"on_each_member's_sign": {"agree": 2, "disagree": 0}, "on_each_pair's_order": {"agree": 1, "disagree": 0}, "mean_difference": -0.023, "mean_absolute_difference_as_percent_of_the_mean_size": 2.4, "mean_absolute_difference_in_changes_between_members_as_percent_of_their_mean_size": 10.6}, "one-shot HSE06 against r²SCAN+rVV10": {"on_each_member's_sign": {"agree": 2, "disagree": 0}, "on_each_pair's_order": {"agree": 1, "disagree": 0}, "mean_difference": 0.279, "mean_absolute_difference_as_percent_of_the_mean_size": 12.1, "mean_absolute_difference_in_changes_between_members_as_percent_of_their_mean_size": 11.0}}}, {"quantity": "the film's energy over the compound's usual crystal, against free NH3 at 0 K, in meV per cation", "methods_and_checks": ["Single points, in VASP unless another code is named, on r²SCAN+rVV10 structures that the learned potential PET-MAD searched, at 0 K with static nuclei. One-shot HSE06 is HSE06's energy and levels on r²SCAN+rVV10's orbitals, without self-consistency. r²SCAN+rVV10's adsorption energies of water, with no vibrations, against 10 heats measured on oxides' powders: 39% off on average (our mark is 25%), and 10 are too large in size; the changes between them are 59% off (mark 50%), and 26 of 33 go the right way. This missed our marks. r²SCAN+rVV10's adsorption energies of water and ammonia, with no vibrations, against 6 from thermal desorption off single faces of TiO2 and MgO: 24% off on average (our mark is 25%), and 5 are too large in size; the changes between them are 40% off (mark 50%), and 6 of 6 go the right way. This met our marks. r²SCAN+rVV10's surface energies with water, against 7 measured on powders: 62% off on average (our mark is 25%), and 0 are too large in size; the changes between them are 92% off (mark 50%), and 13 of 17 go the right way. This missed our marks. A search with twice the effort, from another seed, found a lower form, by over 0.02 J/m², in 3 of 34 films with an ending or moved ions that keep their phase. The largest gain was 0.09 J/m², or 8% of their mean surface energy. The records give the forms so found, but a film with no such start may have missed as much."], "members": [{"member": "1 × (NH3 taken up) on each face", "note": "A film that we count as having left this phase is 0.09 J/m² lower in r²SCAN+rVV10. Its faces have over 11 μC/cm² of uncancelled charge. The bare film that its change counts from is only metastable, 0.21 J/m² over one that has left the phase, in r²SCAN+rVV10.", "r²SCAN+rVV10": 453.3, "r²SCAN": 412.6, "PBEsol": 388.6, "LDA": 402.4, "one-shot HSE06": 390.4}, {"member": "3 × (NH3 taken up) on each face", "note": "A film that we count as having left this phase is 0.15 J/m² lower in r²SCAN+rVV10. Its faces have over 11 μC/cm² of uncancelled charge. Any faces with which it leaves its phase are passed over, so its faces needn't be those that it has at other thicknesses. The bare film that its change counts from is only metastable, 0.21 J/m² over one that has left the phase, in r²SCAN+rVV10. Some of its molecules are on no cation, and its levels depend on how those are turned, so they aren't compared.", "r²SCAN+rVV10": 226.2, "r²SCAN": 230.0, "PBEsol": 201.0, "LDA": 123.3, "one-shot HSE06": 253.1}], "agreement": {"margin": 3.0, "all methods": {"on_each_member's_sign": {"agree": 2, "disagree": 0}, "on_each_pair's_order": {"agree": 1, "disagree": 0}}, "r²SCAN against r²SCAN+rVV10": {"on_each_member's_sign": {"agree": 2, "disagree": 0}, "on_each_pair's_order": {"agree": 1, "disagree": 0}, "mean_difference": -18.4, "mean_absolute_difference_as_percent_of_the_mean_size": 6.5, "mean_absolute_difference_in_changes_between_members_as_percent_of_their_mean_size": 19.6}, "PBEsol against r²SCAN+rVV10": {"on_each_member's_sign": {"agree": 2, "disagree": 0}, "on_each_pair's_order": {"agree": 1, "disagree": 0}, "mean_difference": -44.9, "mean_absolute_difference_as_percent_of_the_mean_size": 13.2, "mean_absolute_difference_in_changes_between_members_as_percent_of_their_mean_size": 17.4}, "LDA against r²SCAN+rVV10": {"on_each_member's_sign": {"agree": 2, "disagree": 0}, "on_each_pair's_order": {"agree": 1, "disagree": 0}, "mean_difference": -76.9, "mean_absolute_difference_as_percent_of_the_mean_size": 22.6, "mean_absolute_difference_in_changes_between_members_as_percent_of_their_mean_size": 22.9}, "one-shot HSE06 against r²SCAN+rVV10": {"on_each_member's_sign": {"agree": 2, "disagree": 0}, "on_each_pair's_order": {"agree": 1, "disagree": 0}, "mean_difference": -18.0, "mean_absolute_difference_as_percent_of_the_mean_size": 13.2, "mean_absolute_difference_in_changes_between_members_as_percent_of_their_mean_size": 39.5}}}, {"quantity": "the energy of the change from the bare film, against free NH3 at 0 K, in eV for each (NH3 taken up)", "methods_and_checks": ["Single points, in VASP unless another code is named, on r²SCAN+rVV10 structures that the learned potential PET-MAD searched, at 0 K with static nuclei. One-shot HSE06 is HSE06's energy and levels on r²SCAN+rVV10's orbitals, without self-consistency. r²SCAN+rVV10's adsorption energies of water, with no vibrations, against 10 heats measured on oxides' powders: 39% off on average (our mark is 25%), and 10 are too large in size; the changes between them are 59% off (mark 50%), and 26 of 33 go the right way. This missed our marks. r²SCAN+rVV10's adsorption energies of water and ammonia, with no vibrations, against 6 from thermal desorption off single faces of TiO2 and MgO: 24% off on average (our mark is 25%), and 5 are too large in size; the changes between them are 40% off (mark 50%), and 6 of 6 go the right way. This met our marks. r²SCAN+rVV10's surface energies with water, against 7 measured on powders: 62% off on average (our mark is 25%), and 0 are too large in size; the changes between them are 92% off (mark 50%), and 13 of 17 go the right way. This missed our marks. A search with twice the effort, from another seed, found a lower form, by over 0.02 J/m², in 3 of 34 films with an ending or moved ions that keep their phase. The largest gain was 0.09 J/m², or 8% of their mean surface energy. The records give the forms so found, but a film with no such start may have missed as much."], "members": [{"member": "1 × (NH3 taken up) on each face", "note": "A film that we count as having left this phase is 0.09 J/m² lower in r²SCAN+rVV10. Its faces have over 11 μC/cm² of uncancelled charge. The bare film that its change counts from is only metastable, 0.21 J/m² over one that has left the phase, in r²SCAN+rVV10.", "r²SCAN+rVV10": -1.753, "r²SCAN": -1.618, "PBEsol": -1.541, "LDA": -1.85, "one-shot HSE06": -1.547}, {"member": "3 × (NH3 taken up) on each face", "note": "A film that we count as having left this phase is 0.15 J/m² lower in r²SCAN+rVV10. Its faces have over 11 μC/cm² of uncancelled charge. Any faces with which it leaves its phase are passed over, so its faces needn't be those that it has at other thicknesses. The bare film that its change counts from is only metastable, 0.21 J/m² over one that has left the phase, in r²SCAN+rVV10. Some of its molecules are on no cation, and its levels depend on how those are turned, so they aren't compared.", "r²SCAN+rVV10": -1.19, "r²SCAN": -1.026, "PBEsol": -1.014, "LDA": -1.361, "one-shot HSE06": -0.882}], "agreement": {"margin": 0.03, "all methods": {"on_each_member's_sign": {"agree": 2, "disagree": 0}, "on_each_pair's_order": {"agree": 1, "disagree": 0}}, "r²SCAN against r²SCAN+rVV10": {"on_each_member's_sign": {"agree": 2, "disagree": 0}, "on_each_pair's_order": {"agree": 1, "disagree": 0}, "mean_difference": 0.149, "mean_absolute_difference_as_percent_of_the_mean_size": 10.2, "mean_absolute_difference_in_changes_between_members_as_percent_of_their_mean_size": 5.2}, "PBEsol against r²SCAN+rVV10": {"on_each_member's_sign": {"agree": 2, "disagree": 0}, "on_each_pair's_order": {"agree": 1, "disagree": 0}, "mean_difference": 0.194, "mean_absolute_difference_as_percent_of_the_mean_size": 13.2, "mean_absolute_difference_in_changes_between_members_as_percent_of_their_mean_size": 6.4}, "LDA against r²SCAN+rVV10": {"on_each_member's_sign": {"agree": 2, "disagree": 0}, "on_each_pair's_order": {"agree": 1, "disagree": 0}, "mean_difference": -0.134, "mean_absolute_difference_as_percent_of_the_mean_size": 9.1, "mean_absolute_difference_in_changes_between_members_as_percent_of_their_mean_size": 13.1}, "one-shot HSE06 against r²SCAN+rVV10": {"on_each_member's_sign": {"agree": 2, "disagree": 0}, "on_each_pair's_order": {"agree": 1, "disagree": 0}, "mean_difference": 0.257, "mean_absolute_difference_as_percent_of_the_mean_size": 17.5, "mean_absolute_difference_in_changes_between_members_as_percent_of_their_mean_size": 18.1}}}, {"quantity": "the film's energy over the compound's usual crystal, against free HF and H2O at 0 K, in meV per cation", "methods_and_checks": ["Single points, in VASP unless another code is named, on r²SCAN+rVV10 structures that the learned potential PET-MAD searched, at 0 K with static nuclei. One-shot HSE06 is HSE06's energy and levels on r²SCAN+rVV10's orbitals, without self-consistency. It hasn't been checked against measurements. A search with twice the effort, from another seed, found a lower form, by over 0.02 J/m², in 3 of 34 films with an ending or moved ions that keep their phase. The largest gain was 0.09 J/m², or 8% of their mean surface energy. The records give the forms so found, but a film with no such start may have missed as much."], "members": [{"member": "1 × (O replaced by 2 F) on each face", "note": "A film that we count as having left this phase is 0.17 J/m² lower in r²SCAN+rVV10. Its faces have over 11 μC/cm² of uncancelled charge. Any faces with which it leaves its phase are passed over, so its faces needn't be those that it has at other thicknesses. The bare film that its change counts from is only metastable, 0.21 J/m² over one that has left the phase, in r²SCAN+rVV10.", "r²SCAN+rVV10": 255.8, "r²SCAN": 203.3, "PBEsol": 202.2, "LDA": 231.7, "one-shot HSE06": 188.2, "HSE06": 186.6}, {"member": "2 × (O replaced by 2 F) on each face", "note": "A film that we count as having left this phase is 0.17 J/m² lower in r²SCAN+rVV10. Its faces have over 11 μC/cm² of uncancelled charge. Any faces with which it leaves its phase are passed over, so its faces needn't be those that it has at other thicknesses. The bare film that its change counts from is only metastable, 0.21 J/m² over one that has left the phase, in r²SCAN+rVV10.", "r²SCAN+rVV10": -10.5, "r²SCAN": -53.2, "PBEsol": -23.9, "LDA": -28.7, "one-shot HSE06": -42.4}, {"member": "3 × (O replaced by 2 F) on each face", "note": "A film that we count as having left this phase is 0.04 J/m² lower in r²SCAN+rVV10. Its faces have over 11 μC/cm² of uncancelled charge. It lies on another cut of the crystal than the one that breaks the fewest bonds, on which it ended higher or left its phase. Its cut leaves part of a rumpled layer on each face, so each of its layers here joins parts of two. Like films may lie on either cut, and a difference between them can be mainly due to that. The bare film that its change counts from lies on another cut of the crystal, so that change includes rearranging the film from one cut to the other. The bare film that its change counts from is only metastable, 0.21 J/m² over one that has left the phase, in r²SCAN+rVV10.", "r²SCAN+rVV10": -231.4, "r²SCAN": -266.2, "PBEsol": -202.2, "LDA": -244.6, "one-shot HSE06": -218.8}], "agreement": {"margin": 3.0, "all methods": {"on_each_member's_sign": {"agree": 3, "disagree": 0}, "on_each_pair's_order": {"agree": 3, "disagree": 0}}, "r²SCAN against r²SCAN+rVV10": {"on_each_member's_sign": {"agree": 3, "disagree": 0}, "on_each_pair's_order": {"agree": 3, "disagree": 0}, "mean_difference": -43.3, "mean_absolute_difference_as_percent_of_the_mean_size": 26.1, "mean_absolute_difference_in_changes_between_members_as_percent_of_their_mean_size": 3.6}, "PBEsol against r²SCAN+rVV10": {"on_each_member's_sign": {"agree": 3, "disagree": 0}, "on_each_pair's_order": {"agree": 3, "disagree": 0}, "mean_difference": -12.6, "mean_absolute_difference_as_percent_of_the_mean_size": 19.3, "mean_absolute_difference_in_changes_between_members_as_percent_of_their_mean_size": 17.0}, "LDA against r²SCAN+rVV10": {"on_each_member's_sign": {"agree": 3, "disagree": 0}, "on_each_pair's_order": {"agree": 3, "disagree": 0}, "mean_difference": -18.5, "mean_absolute_difference_as_percent_of_the_mean_size": 11.2, "mean_absolute_difference_in_changes_between_members_as_percent_of_their_mean_size": 2.2}, "one-shot HSE06 against r²SCAN+rVV10": {"on_each_member's_sign": {"agree": 3, "disagree": 0}, "on_each_pair's_order": {"agree": 3, "disagree": 0}, "mean_difference": -29.0, "mean_absolute_difference_as_percent_of_the_mean_size": 22.5, "mean_absolute_difference_in_changes_between_members_as_percent_of_their_mean_size": 16.5}}}, {"quantity": "the energy of the change from the bare film, against free HF and H2O at 0 K, in eV for each (O replaced by 2 F)", "methods_and_checks": ["Single points, in VASP unless another code is named, on r²SCAN+rVV10 structures that the learned potential PET-MAD searched, at 0 K with static nuclei. One-shot HSE06 is HSE06's energy and levels on r²SCAN+rVV10's orbitals, without self-consistency. It hasn't been checked against measurements. A search with twice the effort, from another seed, found a lower form, by over 0.02 J/m², in 3 of 34 films with an ending or moved ions that keep their phase. The largest gain was 0.09 J/m², or 8% of their mean surface energy. The records give the forms so found, but a film with no such start may have missed as much."], "members": [{"member": "1 × (O replaced by 2 F) on each face", "note": "A film that we count as having left this phase is 0.17 J/m² lower in r²SCAN+rVV10. Its faces have over 11 μC/cm² of uncancelled charge. Any faces with which it leaves its phase are passed over, so its faces needn't be those that it has at other thicknesses. The bare film that its change counts from is only metastable, 0.21 J/m² over one that has left the phase, in r²SCAN+rVV10.", "r²SCAN+rVV10": -3.333, "r²SCAN": -3.292, "PBEsol": -3.031, "LDA": -3.215, "one-shot HSE06": -3.165, "HSE06": -3.164}, {"member": "2 × (O replaced by 2 F) on each face", "note": "A film that we count as having left this phase is 0.17 J/m² lower in r²SCAN+rVV10. Its faces have over 11 μC/cm² of uncancelled charge. Any faces with which it leaves its phase are passed over, so its faces needn't be those that it has at other thicknesses. The bare film that its change counts from is only metastable, 0.21 J/m² over one that has left the phase, in r²SCAN+rVV10.", "r²SCAN+rVV10": -2.732, "r²SCAN": -2.672, "PBEsol": -2.42, "LDA": -2.649, "one-shot HSE06": -2.505}, {"member": "3 × (O replaced by 2 F) on each face", "note": "A film that we count as having left this phase is 0.04 J/m² lower in r²SCAN+rVV10. Its faces have over 11 μC/cm² of uncancelled charge. It lies on another cut of the crystal than the one that breaks the fewest bonds, on which it ended higher or left its phase. Its cut leaves part of a rumpled layer on each face, so each of its layers here joins parts of two. Like films may lie on either cut, and a difference between them can be mainly due to that. The bare film that its change counts from lies on another cut of the crystal, so that change includes rearranging the film from one cut to the other. The bare film that its change counts from is only metastable, 0.21 J/m² over one that has left the phase, in r²SCAN+rVV10.", "r²SCAN+rVV10": -2.41, "r²SCAN": -2.349, "PBEsol": -2.089, "LDA": -2.342, "one-shot HSE06": -2.14}], "agreement": {"margin": 0.03, "all methods": {"on_each_member's_sign": {"agree": 3, "disagree": 0}, "on_each_pair's_order": {"agree": 3, "disagree": 0}}, "r²SCAN against r²SCAN+rVV10": {"on_each_member's_sign": {"agree": 3, "disagree": 0}, "on_each_pair's_order": {"agree": 3, "disagree": 0}, "mean_difference": 0.054, "mean_absolute_difference_as_percent_of_the_mean_size": 1.9, "mean_absolute_difference_in_changes_between_members_as_percent_of_their_mean_size": 2.2}, "PBEsol against r²SCAN+rVV10": {"on_each_member's_sign": {"agree": 3, "disagree": 0}, "on_each_pair's_order": {"agree": 3, "disagree": 0}, "mean_difference": 0.312, "mean_absolute_difference_as_percent_of_the_mean_size": 11.0, "mean_absolute_difference_in_changes_between_members_as_percent_of_their_mean_size": 2.1}, "LDA against r²SCAN+rVV10": {"on_each_member's_sign": {"agree": 3, "disagree": 0}, "on_each_pair's_order": {"agree": 3, "disagree": 0}, "mean_difference": 0.0897, "mean_absolute_difference_as_percent_of_the_mean_size": 3.2, "mean_absolute_difference_in_changes_between_members_as_percent_of_their_mean_size": 5.4}, "one-shot HSE06 against r²SCAN+rVV10": {"on_each_member's_sign": {"agree": 3, "disagree": 0}, "on_each_pair's_order": {"agree": 3, "disagree": 0}, "mean_difference": 0.222, "mean_absolute_difference_as_percent_of_the_mean_size": 7.8, "mean_absolute_difference_in_changes_between_members_as_percent_of_their_mean_size": 11.1}}}, {"quantity": "the film's energy over the compound's usual crystal, against free NH3 and H2O at 0 K, in meV per cation", "methods_and_checks": ["Single points, in VASP unless another code is named, on r²SCAN+rVV10 structures that the learned potential PET-MAD searched, at 0 K with static nuclei. One-shot HSE06 is HSE06's energy and levels on r²SCAN+rVV10's orbitals, without self-consistency. It hasn't been checked against measurements. A search with twice the effort, from another seed, found a lower form, by over 0.02 J/m², in 3 of 34 films with an ending or moved ions that keep their phase. The largest gain was 0.09 J/m², or 8% of their mean surface energy. The records give the forms so found, but a film with no such start may have missed as much."], "members": [{"member": "1 × (O replaced by NH) on each face", "note": "A film that we count as having left this phase is 0.14 J/m² lower in r²SCAN+rVV10. Its faces have over 11 μC/cm² of uncancelled charge. Any faces with which it leaves its phase are passed over, so its faces needn't be those that it has at other thicknesses. The bare film that its change counts from is only metastable, 0.21 J/m² over one that has left the phase, in r²SCAN+rVV10.", "r²SCAN+rVV10": 794.5, "r²SCAN": 741.7, "PBEsol": 688.5, "LDA": 740.0, "one-shot HSE06": 698.2, "HSE06": 696.5}, {"member": "3 × (O replaced by NH) on each face", "note": "A film that we count as having left this phase is 0.14 J/m² lower in r²SCAN+rVV10. Its faces have over 11 μC/cm² of uncancelled charge. Any faces with which it leaves its phase are passed over, so its faces needn't be those that it has at other thicknesses. The bare film that its change counts from is only metastable, 0.21 J/m² over one that has left the phase, in r²SCAN+rVV10.", "r²SCAN+rVV10": 1029.6, "r²SCAN": 977.6, "PBEsol": 905.0, "LDA": 972.8, "one-shot HSE06": 907.6, "HSE06": 906.0}, {"member": "1 × (3 O replaced by 2 N) on each face", "note": "It has left its phase, as it was cut. The bare film that its change counts from is only metastable, 0.21 J/m² over one that has left the phase, in r²SCAN+rVV10.", "r²SCAN+rVV10": 1198.2, "r²SCAN": 1119.4, "PBEsol": 1036.5, "LDA": 1162.0, "one-shot HSE06": 1026.6, "HSE06": 1026.2}], "agreement": {"margin": 3.0, "all methods": {"on_each_member's_sign": {"agree": 3, "disagree": 0}, "on_each_pair's_order": {"agree": 3, "disagree": 0}}, "r²SCAN against r²SCAN+rVV10": {"on_each_member's_sign": {"agree": 3, "disagree": 0}, "on_each_pair's_order": {"agree": 3, "disagree": 0}, "mean_difference": -61.2, "mean_absolute_difference_as_percent_of_the_mean_size": 6.1, "mean_absolute_difference_in_changes_between_members_as_percent_of_their_mean_size": 6.6}, "PBEsol against r²SCAN+rVV10": {"on_each_member's_sign": {"agree": 3, "disagree": 0}, "on_each_pair's_order": {"agree": 3, "disagree": 0}, "mean_difference": -131.0, "mean_absolute_difference_as_percent_of_the_mean_size": 13.0, "mean_absolute_difference_in_changes_between_members_as_percent_of_their_mean_size": 13.8}, "LDA against r²SCAN+rVV10": {"on_each_member's_sign": {"agree": 3, "disagree": 0}, "on_each_pair's_order": {"agree": 3, "disagree": 0}, "mean_difference": -49.2, "mean_absolute_difference_as_percent_of_the_mean_size": 4.9, "mean_absolute_difference_in_changes_between_members_as_percent_of_their_mean_size": 5.1}, "one-shot HSE06 against r²SCAN+rVV10": {"on_each_member's_sign": {"agree": 3, "disagree": 0}, "on_each_pair's_order": {"agree": 3, "disagree": 0}, "mean_difference": -130.0, "mean_absolute_difference_as_percent_of_the_mean_size": 12.9, "mean_absolute_difference_in_changes_between_members_as_percent_of_their_mean_size": 18.7}, "HSE06 against r²SCAN+rVV10": {"on_each_member's_sign": {"agree": 3, "disagree": 0}, "on_each_pair's_order": {"agree": 3, "disagree": 0}, "mean_difference": -131.0, "mean_absolute_difference_as_percent_of_the_mean_size": 13.0, "mean_absolute_difference_in_changes_between_members_as_percent_of_their_mean_size": 18.3}}}, {"quantity": "the energy of the change from the bare film, against free NH3 and H2O at 0 K, in eV for each (O replaced by NH)", "methods_and_checks": ["Single points, in VASP unless another code is named, on r²SCAN+rVV10 structures that the learned potential PET-MAD searched, at 0 K with static nuclei. One-shot HSE06 is HSE06's energy and levels on r²SCAN+rVV10's orbitals, without self-consistency. It hasn't been checked against measurements. A search with twice the effort, from another seed, found a lower form, by over 0.02 J/m², in 3 of 34 films with an ending or moved ions that keep their phase. The largest gain was 0.09 J/m², or 8% of their mean surface energy. The records give the forms so found, but a film with no such start may have missed as much."], "members": [{"member": "1 × (O replaced by NH) on each face", "note": "A film that we count as having left this phase is 0.14 J/m² lower in r²SCAN+rVV10. Its faces have over 11 μC/cm² of uncancelled charge. Any faces with which it leaves its phase are passed over, so its faces needn't be those that it has at other thicknesses. The bare film that its change counts from is only metastable, 0.21 J/m² over one that has left the phase, in r²SCAN+rVV10.", "r²SCAN+rVV10": 0.977, "r²SCAN": 1.015, "PBEsol": 0.859, "LDA": 0.851, "one-shot HSE06": 0.915, "HSE06": 0.915}, {"member": "3 × (O replaced by NH) on each face", "note": "A film that we count as having left this phase is 0.14 J/m² lower in r²SCAN+rVV10. Its faces have over 11 μC/cm² of uncancelled charge. Any faces with which it leaves its phase are passed over, so its faces needn't be those that it has at other thicknesses. The bare film that its change counts from is only metastable, 0.21 J/m² over one that has left the phase, in r²SCAN+rVV10.", "r²SCAN+rVV10": 0.953, "r²SCAN": 0.968, "PBEsol": 0.864, "LDA": 0.904, "one-shot HSE06": 0.863, "HSE06": 0.864}], "agreement": {"margin": 0.03, "all methods": {"on_each_member's_sign": {"agree": 2, "disagree": 0}, "on_each_pair's_order": {"agree": 0, "disagree": 1}}, "r²SCAN against r²SCAN+rVV10": {"on_each_member's_sign": {"agree": 2, "disagree": 0}, "on_each_pair's_order": {"agree": 0, "disagree": 0, "too_close_to_tell": 1}, "mean_difference": 0.0265, "mean_absolute_difference_as_percent_of_the_mean_size": 2.7, "mean_absolute_difference_in_changes_between_members_as_percent_of_their_mean_size": null}, "PBEsol against r²SCAN+rVV10": {"on_each_member's_sign": {"agree": 2, "disagree": 0}, "on_each_pair's_order": {"agree": 0, "disagree": 0, "too_close_to_tell": 1}, "mean_difference": -0.103, "mean_absolute_difference_as_percent_of_the_mean_size": 10.7, "mean_absolute_difference_in_changes_between_members_as_percent_of_their_mean_size": null}, "LDA against r²SCAN+rVV10": {"on_each_member's_sign": {"agree": 2, "disagree": 0}, "on_each_pair's_order": {"agree": 0, "disagree": 0, "too_close_to_tell": 1}, "mean_difference": -0.0875, "mean_absolute_difference_as_percent_of_the_mean_size": 9.1, "mean_absolute_difference_in_changes_between_members_as_percent_of_their_mean_size": null}, "one-shot HSE06 against r²SCAN+rVV10": {"on_each_member's_sign": {"agree": 2, "disagree": 0}, "on_each_pair's_order": {"agree": 0, "disagree": 0, "too_close_to_tell": 1}, "mean_difference": -0.076, "mean_absolute_difference_as_percent_of_the_mean_size": 7.9, "mean_absolute_difference_in_changes_between_members_as_percent_of_their_mean_size": null}, "HSE06 against r²SCAN+rVV10": {"on_each_member's_sign": {"agree": 2, "disagree": 0}, "on_each_pair's_order": {"agree": 0, "disagree": 0, "too_close_to_tell": 1}, "mean_difference": -0.0755, "mean_absolute_difference_as_percent_of_the_mean_size": 7.8, "mean_absolute_difference_in_changes_between_members_as_percent_of_their_mean_size": null}}}, {"quantity": "the film's energy over the compound's usual crystal, against free O2 at 0 K, in meV per cation", "methods_and_checks": ["Single points, in VASP unless another code is named, on r²SCAN+rVV10 structures that the learned potential PET-MAD searched, at 0 K with static nuclei. One-shot HSE06 is HSE06's energy and levels on r²SCAN+rVV10's orbitals, without self-consistency. It hasn't been checked against measurements. A search with twice the effort, from another seed, found a lower form, by over 0.02 J/m², in 3 of 34 films with an ending or moved ions that keep their phase. The largest gain was 0.09 J/m², or 8% of their mean surface energy. The records give the forms so found, but a film with no such start may have missed as much."], "members": [{"member": "1 × (O added as a peroxide) on each face", "note": "A film that we count as having left this phase is 0.05 J/m² lower in r²SCAN+rVV10. Its faces have over 11 μC/cm² of uncancelled charge. It may be partway to the tetragonal (P4₂/nmc) phase, whose crystal, turned and evenly strained, fits its middle better than its own does: the atoms are a root-mean-square 0.27 Å off, against 0.31. The bare film that its change counts from is only metastable, 0.21 J/m² over one that has left the phase, in r²SCAN+rVV10.", "r²SCAN+rVV10": 621.4, "r²SCAN": 578.1, "PBEsol": 523.2, "LDA": 531.9, "one-shot HSE06": 562.2, "HSE06": 559.0}, {"member": "3 × (O added as a peroxide) on each face", "note": "Its faces have over 11 μC/cm² of uncancelled charge. The bare film that its change counts from is only metastable, 0.21 J/m² over one that has left the phase, in r²SCAN+rVV10.", "r²SCAN+rVV10": 744.4, "r²SCAN": 722.6, "PBEsol": 644.2, "LDA": 600.1, "one-shot HSE06": 747.7}], "agreement": {"margin": 3.0, "all methods": {"on_each_member's_sign": {"agree": 2, "disagree": 0}, "on_each_pair's_order": {"agree": 1, "disagree": 0}}, "r²SCAN against r²SCAN+rVV10": {"on_each_member's_sign": {"agree": 2, "disagree": 0}, "on_each_pair's_order": {"agree": 1, "disagree": 0}, "mean_difference": -32.5, "mean_absolute_difference_as_percent_of_the_mean_size": 4.8, "mean_absolute_difference_in_changes_between_members_as_percent_of_their_mean_size": 17.5}, "PBEsol against r²SCAN+rVV10": {"on_each_member's_sign": {"agree": 2, "disagree": 0}, "on_each_pair's_order": {"agree": 1, "disagree": 0}, "mean_difference": -99.2, "mean_absolute_difference_as_percent_of_the_mean_size": 14.5, "mean_absolute_difference_in_changes_between_members_as_percent_of_their_mean_size": 1.6}, "LDA against r²SCAN+rVV10": {"on_each_member's_sign": {"agree": 2, "disagree": 0}, "on_each_pair's_order": {"agree": 1, "disagree": 0}, "mean_difference": -117.0, "mean_absolute_difference_as_percent_of_the_mean_size": 17.1, "mean_absolute_difference_in_changes_between_members_as_percent_of_their_mean_size": 44.6}, "one-shot HSE06 against r²SCAN+rVV10": {"on_each_member's_sign": {"agree": 2, "disagree": 0}, "on_each_pair's_order": {"agree": 1, "disagree": 0}, "mean_difference": -27.9, "mean_absolute_difference_as_percent_of_the_mean_size": 4.6, "mean_absolute_difference_in_changes_between_members_as_percent_of_their_mean_size": 50.8}}}, {"quantity": "the energy of the change from the bare film, against free O2 at 0 K, in eV for each (O added as a peroxide)", "methods_and_checks": ["Single points, in VASP unless another code is named, on r²SCAN+rVV10 structures that the learned potential PET-MAD searched, at 0 K with static nuclei. One-shot HSE06 is HSE06's energy and levels on r²SCAN+rVV10's orbitals, without self-consistency. It hasn't been checked against measurements. A search with twice the effort, from another seed, found a lower form, by over 0.02 J/m², in 3 of 34 films with an ending or moved ions that keep their phase. The largest gain was 0.09 J/m², or 8% of their mean surface energy. The records give the forms so found, but a film with no such start may have missed as much."], "members": [{"member": "1 × (O added as a peroxide) on each face", "note": "A film that we count as having left this phase is 0.05 J/m² lower in r²SCAN+rVV10. Its faces have over 11 μC/cm² of uncancelled charge. It may be partway to the tetragonal (P4₂/nmc) phase, whose crystal, turned and evenly strained, fits its middle better than its own does: the atoms are a root-mean-square 0.27 Å off, against 0.31. The bare film that its change counts from is only metastable, 0.21 J/m² over one that has left the phase, in r²SCAN+rVV10.", "r²SCAN+rVV10": -0.408, "r²SCAN": -0.293, "PBEsol": -0.464, "LDA": -0.813, "one-shot HSE06": -0.173, "HSE06": -0.185}, {"member": "3 × (O added as a peroxide) on each face", "note": "Its faces have over 11 μC/cm² of uncancelled charge. The bare film that its change counts from is only metastable, 0.21 J/m² over one that has left the phase, in r²SCAN+rVV10.", "r²SCAN+rVV10": 0.192, "r²SCAN": 0.287, "PBEsol": 0.168, "LDA": -0.089, "one-shot HSE06": 0.437}], "agreement": {"margin": 0.03, "all methods": {"on_each_member's_sign": {"agree": 1, "disagree": 1}, "on_each_pair's_order": {"agree": 1, "disagree": 0}}, "r²SCAN against r²SCAN+rVV10": {"on_each_member's_sign": {"agree": 2, "disagree": 0}, "on_each_pair's_order": {"agree": 1, "disagree": 0}, "mean_difference": 0.105, "mean_absolute_difference_as_percent_of_the_mean_size": 35.0, "mean_absolute_difference_in_changes_between_members_as_percent_of_their_mean_size": 3.3}, "PBEsol against r²SCAN+rVV10": {"on_each_member's_sign": {"agree": 2, "disagree": 0}, "on_each_pair's_order": {"agree": 1, "disagree": 0}, "mean_difference": -0.04, "mean_absolute_difference_as_percent_of_the_mean_size": 13.3, "mean_absolute_difference_in_changes_between_members_as_percent_of_their_mean_size": 5.3}, "LDA against r²SCAN+rVV10": {"on_each_member's_sign": {"agree": 1, "disagree": 1}, "on_each_pair's_order": {"agree": 1, "disagree": 0}, "mean_difference": -0.343, "mean_absolute_difference_as_percent_of_the_mean_size": 114.3, "mean_absolute_difference_in_changes_between_members_as_percent_of_their_mean_size": 20.7}, "one-shot HSE06 against r²SCAN+rVV10": {"on_each_member's_sign": {"agree": 2, "disagree": 0}, "on_each_pair's_order": {"agree": 1, "disagree": 0}, "mean_difference": 0.24, "mean_absolute_difference_as_percent_of_the_mean_size": 80.0, "mean_absolute_difference_in_changes_between_members_as_percent_of_their_mean_size": 1.7}}}]}